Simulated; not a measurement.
{"series": "N atoms in place of O in amorphous In–Ga–Zn oxide (In:Ga:Zn = 3:1:1)", "what_changes": "the site, named by the metals about the O that was taken out", "about": "These values are gathered from the members' own records, and the series may have further members that aren't given here. A pair of members is compared in the methods that have both. The methods disagree on it if two put it in opposite orders, each by more than any stated margin, and it's otherwise too close to tell if one is within that margin. Signs are counted likewise. A percentage is null where the mean size is within the margin. Agreement between methods doesn't show that they're right.", "quantities": [{"quantity": "the level (+1/−1) from the conduction edge, in eV", "methods_and_checks": ["Plane-wave PAW DFT in our DFT code, in periodic amorphous cells of about 72 metal atoms that a learned potential quenched and r²SCAN relaxed. r²SCAN found the structures, and the hybrids are single points there. DD-PBE0 has 1/ε∞ of exact exchange, and HISS is a double range-separated hybrid. Each site is an O that was chosen at random, apart from its cell's others. \"HSE06, relaxed\" is no single point, but has each structure converged again in HSE06. At each charge DFT relaxed starting structures about the site. Where a first round of those gave a form of the wanted sort, with an even number of electrons, a learned potential proposed more. The lowest form of that sort was taken, which needn't be the lowest in the cell. Where hops were searched, it then settled, step by step, into any lower minimum that it reaches with its charge kept, either over less than 0.2 eV or, if that minimum is no hop away, by a way no higher than its lowest hop. The film wasn't annealed about it. At −1 it's the ion N³⁻ at the chosen O's site, or within 2.5 Å of it. At 0 that N has one hole, and at +1 it's bonded to a neighbouring O, wherever the two then lie. A lone N with two holes, or one that is bonded to several O, wasn't searched. A single hole counts as trapped if two atoms have at least 0.45 of its spin in r²SCAN, by Hirshfeld's moments. r²SCAN tends to spread a hole, and to distort the film too little about it. It may find none where a hybrid would, and the hybrids' single points may bind one too weakly. That, or a missed form, would make the correlation energy U too low. A formation energy has the Fermi level at the same method's conduction edge, counts N from ½N₂ and O from ½O₂ at rest, and has Kumagai and Oba's correction for a charge's images. A level (q/q′) is the Fermi level at which those charges' lowest forms tie. Unless they say otherwise, levels are counted from the same method's conduction edge in the perfect cell, with its atoms at rest, so a positive one is in the band. The valence edge is that cell's highest filled level, and a level under it means that the holes would rather be in the band. Two charges' forms may lie at different places, and what is calculated from both then includes the energy of that move. A site that has no such form, as one that traps nothing, has no value. At 30 sites of ten such defects in three compositions, r²SCAN's search was repeated with up to twice the starts and other random shakes. Of their 55 forms, 51 kept their energy within 0.05 eV. The other four differed by 0.3 to 0.5 eV (20 to 35% of r²SCAN's mean gap), two each way, so a search can miss a lower form. In cells four times as large, relaxed again in r²SCAN at the lower cutoff and with no new search, 55 formation energies moved by 0.13 eV, and 39 levels by 0.12 (root mean squares; both about 9% of that gap). Those of charged added O, of two holes and of two trapped electrons moved by up to 0.5. At the same structures, 16 r²SCAN levels differed in VASP by 0.04 eV, and 47 formation energies by 0.08 (root mean squares; 3 and 6% of that gap). From each method's conduction edge, 27 two-electron levels of added O, and of N, F or Cl in an O's place, lay on average 0.60 eV higher in r²SCAN than in the RPA with G₀W₀'s edge, and 0.42 higher in HSE06 (20 and 14% of G₀W₀'s gap). DD-PBE0's and HISS's differed from the RPA's by 2 and 4% of it (root mean squares). No energy or level of this defect in an amorphous film was compared with a measurement, so those and their trends with composition are unchecked. In crystals, the enthalpies of making Zn₃N₂, GaN and InN from their metals' oxides and N₂, with O₂ given off, were compared with measured ones, at 298 K and with r²SCAN's harmonic modes. HSE06's were 8% too low (0.39 eV for each N; a root mean square), which misses our bar of 0.2 eV, DD-PBE0's 8%, r²SCAN's 6% and HISS's 3%. HSE06's changes between metals were off by 22% of the measured changes, within our bar of 50%. In crystalline ZnO, the (0/−1) level's depth under the conduction edge was compared with a measured optical threshold. HSE06's was 45% too shallow (0.95 eV), which misses our bar of 0.3 eV, r²SCAN's 72%, DD-PBE0's 30% and HISS's 27%, though a threshold can overstate a level's depth. There HSE06 puts most of the neutral form's hole on N, as is observed. The level's change between oxides is unchecked. HSE06's gap of amorphous InGaZnO₄ is 21% under measured ones, and DD-PBE0's and HISS's are 8 to 9% over."], "members": [{"member": "cell 1, site 124 (In3)", "r²SCAN": -0.33, "HSE06": -0.51, "DD-PBE0": -0.86, "HISS": -0.94, "HSE06, relaxed": -0.54}, {"member": "cell 1, site 95 (In2Zn)", "note": "Its charges' forms lie 3.1 Å apart.", "r²SCAN": -0.28, "HSE06": -0.47, "DD-PBE0": -0.81, "HISS": -0.84, "HSE06, relaxed": -0.51}, {"member": "cell 2, site 106 (In3)", "r²SCAN": -0.03, "HSE06": -0.17, "DD-PBE0": -0.51, "HISS": -0.6, "HSE06, relaxed": -0.22}, {"member": "cell 2, site 159 (In2Zn2)", "r²SCAN": -0.39, "HSE06": -0.56, "DD-PBE0": -0.9, "HISS": -1.0, "HSE06, relaxed": -0.59}, {"member": "cell 3, site 118 (InZn2)", "note": "One of its forms is shallow in r²SCAN.", "r²SCAN": -0.35, "HSE06": -0.55, "DD-PBE0": -0.89, "HISS": -1.04}, {"member": "cell 3, site 136 (In3Ga)", "r²SCAN": -0.83, "HSE06": -0.96, "DD-PBE0": -1.31, "HISS": -1.4, "HSE06, relaxed": -1.02}, {"member": "cell 4, site 144 (InZn3)", "note": "One of its forms is shallow in r²SCAN.", "r²SCAN": -0.15, "HSE06": -0.28, "DD-PBE0": -0.63, "HISS": -0.69, "HSE06, relaxed": -0.33}, {"member": "cell 4, site 160 (In3Ga)", "note": "Its charges' forms lie 2.2 Å apart.", "r²SCAN": -0.68, "HSE06": -0.78, "DD-PBE0": -1.12, "HISS": -1.13, "HSE06, relaxed": -0.81}, {"member": "cell 5, site 107 (In3Zn)", "r²SCAN": -0.64, "HSE06": -0.83, "DD-PBE0": -1.17, "HISS": -1.28, "HSE06, relaxed": -0.85}, {"member": "cell 5, site 126 (In3)", "note": "Its charges' forms lie 2.1 Å apart.", "r²SCAN": -0.27, "HSE06": -0.39, "DD-PBE0": -0.73, "HISS": -0.74, "HSE06, relaxed": -0.42}, {"member": "cell 6, site 71 (In2GaZn)", "r²SCAN": -0.14, "HSE06": -0.3, "DD-PBE0": -0.64, "HISS": -0.7, "HSE06, relaxed": -0.33}, {"member": "cell 6, site 84 (In4)", "r²SCAN": -0.91, "HSE06": -1.1, "DD-PBE0": -1.45, "HISS": -1.59, "HSE06, relaxed": -1.14}, {"member": "cell 7, site 113 (In2Ga)", "note": "One of its forms is shallow in r²SCAN.", "r²SCAN": -0.22, "HSE06": -0.39, "DD-PBE0": -0.74, "HISS": -0.84, "HSE06, relaxed": -0.42}, {"member": "cell 7, site 151 (In4)", "r²SCAN": -0.27, "HSE06": -0.35, "DD-PBE0": -0.69, "HISS": -0.66, "HSE06, relaxed": -0.37}, {"member": "cell 8, site 108 (In2Zn)", "note": "Its defect led to a lower form of the cell.", "r²SCAN": -0.31, "HSE06": -0.45, "DD-PBE0": -0.79, "HISS": -0.87, "HSE06, relaxed": -0.5}, {"member": "cell 8, site 148 (InGa2)", "note": "One of its forms is shallow in r²SCAN.", "r²SCAN": 0.26, "HSE06": 0.14, "DD-PBE0": -0.2, "HISS": -0.24, "HSE06, relaxed": 0.11}], "agreement": {"margin": 0.05, "all methods": {"on_each_member's_sign": {"agree": 14, "disagree": 1, "too_close_to_tell": 1}, "on_each_pair's_order": {"agree": 98, "disagree": 0, "too_close_to_tell": 22}}, "HSE06 against r²SCAN": {"on_each_member's_sign": {"agree": 15, "disagree": 0, "too_close_to_tell": 1}, "on_each_pair's_order": {"agree": 103, "disagree": 0, "too_close_to_tell": 17}, "mean_difference": -0.151, "mean_absolute_difference_as_percent_of_the_mean_size": 39.8, "mean_absolute_difference_in_changes_between_members_as_percent_of_their_mean_size": 12.5}, "DD-PBE0 against r²SCAN": {"on_each_member's_sign": {"agree": 14, "disagree": 1, "too_close_to_tell": 1}, "on_each_pair's_order": {"agree": 102, "disagree": 0, "too_close_to_tell": 18}, "mean_difference": -0.494, "mean_absolute_difference_as_percent_of_the_mean_size": 130.4, "mean_absolute_difference_in_changes_between_members_as_percent_of_their_mean_size": 12.9}, "HISS against r²SCAN": {"on_each_member's_sign": {"agree": 14, "disagree": 1, "too_close_to_tell": 1}, "on_each_pair's_order": {"agree": 99, "disagree": 0, "too_close_to_tell": 21}, "mean_difference": -0.564, "mean_absolute_difference_as_percent_of_the_mean_size": 148.8, "mean_absolute_difference_in_changes_between_members_as_percent_of_their_mean_size": 28.0}, "HSE06, relaxed against r²SCAN": {"on_each_member's_sign": {"agree": 14, "disagree": 0, "too_close_to_tell": 1}, "on_each_pair's_order": {"agree": 90, "disagree": 0, "too_close_to_tell": 15}, "mean_difference": -0.183, "mean_absolute_difference_as_percent_of_the_mean_size": 48.2, "mean_absolute_difference_in_changes_between_members_as_percent_of_their_mean_size": 11.6}}}, {"quantity": "the level (+1/0) from the conduction edge, in eV", "methods_and_checks": ["Plane-wave PAW DFT in our DFT code, in periodic amorphous cells of about 72 metal atoms that a learned potential quenched and r²SCAN relaxed. r²SCAN found the structures, and the hybrids are single points there. DD-PBE0 has 1/ε∞ of exact exchange, and HISS is a double range-separated hybrid. Each site is an O that was chosen at random, apart from its cell's others. \"HSE06, relaxed\" is no single point, but has each structure converged again in HSE06. At each charge DFT relaxed starting structures about the site. Where a first round of those gave a form of the wanted sort, with an even number of electrons, a learned potential proposed more. The lowest form of that sort was taken, which needn't be the lowest in the cell. Where hops were searched, it then settled, step by step, into any lower minimum that it reaches with its charge kept, either over less than 0.2 eV or, if that minimum is no hop away, by a way no higher than its lowest hop. The film wasn't annealed about it. At −1 it's the ion N³⁻ at the chosen O's site, or within 2.5 Å of it. At 0 that N has one hole, and at +1 it's bonded to a neighbouring O, wherever the two then lie. A lone N with two holes, or one that is bonded to several O, wasn't searched. A single hole counts as trapped if two atoms have at least 0.45 of its spin in r²SCAN, by Hirshfeld's moments. r²SCAN tends to spread a hole, and to distort the film too little about it. It may find none where a hybrid would, and the hybrids' single points may bind one too weakly. That, or a missed form, would make the correlation energy U too low. A formation energy has the Fermi level at the same method's conduction edge, counts N from ½N₂ and O from ½O₂ at rest, and has Kumagai and Oba's correction for a charge's images. A level (q/q′) is the Fermi level at which those charges' lowest forms tie. Unless they say otherwise, levels are counted from the same method's conduction edge in the perfect cell, with its atoms at rest, so a positive one is in the band. The valence edge is that cell's highest filled level, and a level under it means that the holes would rather be in the band. Two charges' forms may lie at different places, and what is calculated from both then includes the energy of that move. A site that has no such form, as one that traps nothing, has no value. At 30 sites of ten such defects in three compositions, r²SCAN's search was repeated with up to twice the starts and other random shakes. Of their 55 forms, 51 kept their energy within 0.05 eV. The other four differed by 0.3 to 0.5 eV (20 to 35% of r²SCAN's mean gap), two each way, so a search can miss a lower form. In cells four times as large, relaxed again in r²SCAN at the lower cutoff and with no new search, 55 formation energies moved by 0.13 eV, and 39 levels by 0.12 (root mean squares; both about 9% of that gap). Those of charged added O, of two holes and of two trapped electrons moved by up to 0.5. At the same structures, 16 r²SCAN levels differed in VASP by 0.04 eV, and 47 formation energies by 0.08 (root mean squares; 3 and 6% of that gap). From each method's conduction edge, 27 two-electron levels of added O, and of N, F or Cl in an O's place, lay on average 0.60 eV higher in r²SCAN than in the RPA with G₀W₀'s edge, and 0.42 higher in HSE06 (20 and 14% of G₀W₀'s gap). DD-PBE0's and HISS's differed from the RPA's by 2 and 4% of it (root mean squares). No energy or level of this defect in an amorphous film was compared with a measurement, so those and their trends with composition are unchecked. In crystals, the enthalpies of making Zn₃N₂, GaN and InN from their metals' oxides and N₂, with O₂ given off, were compared with measured ones, at 298 K and with r²SCAN's harmonic modes. HSE06's were 8% too low (0.39 eV for each N; a root mean square), which misses our bar of 0.2 eV, DD-PBE0's 8%, r²SCAN's 6% and HISS's 3%. HSE06's changes between metals were off by 22% of the measured changes, within our bar of 50%. In crystalline ZnO, the (0/−1) level's depth under the conduction edge was compared with a measured optical threshold. HSE06's was 45% too shallow (0.95 eV), which misses our bar of 0.3 eV, r²SCAN's 72%, DD-PBE0's 30% and HISS's 27%, though a threshold can overstate a level's depth. There HSE06 puts most of the neutral form's hole on N, as is observed. The level's change between oxides is unchecked. HSE06's gap of amorphous InGaZnO₄ is 21% under measured ones, and DD-PBE0's and HISS's are 8 to 9% over."], "members": [{"member": "cell 1, site 124 (In3)", "r²SCAN": -0.48, "HSE06": -0.57, "DD-PBE0": -0.93, "HISS": -1.15, "HSE06, relaxed": -0.6}, {"member": "cell 1, site 95 (In2Zn)", "note": "Its charges' forms lie 2.9 Å apart.", "r²SCAN": -0.35, "HSE06": -0.39, "DD-PBE0": -0.74, "HISS": -0.84, "HSE06, relaxed": -0.41}, {"member": "cell 2, site 106 (In3)", "r²SCAN": -0.12, "HSE06": -0.09, "DD-PBE0": -0.44, "HISS": -0.65, "HSE06, relaxed": -0.15}, {"member": "cell 2, site 159 (In2Zn2)", "r²SCAN": -0.45, "HSE06": -0.43, "DD-PBE0": -0.78, "HISS": -0.95, "HSE06, relaxed": -0.45}, {"member": "cell 3, site 118 (InZn2)", "r²SCAN": -0.9, "HSE06": -1.04, "DD-PBE0": -1.41, "HISS": -1.82}, {"member": "cell 3, site 136 (In3Ga)", "r²SCAN": -0.95, "HSE06": -0.9, "DD-PBE0": -1.25, "HISS": -1.43, "HSE06, relaxed": -0.95}, {"member": "cell 4, site 144 (InZn3)", "r²SCAN": -0.44, "HSE06": -0.48, "DD-PBE0": -0.84, "HISS": -1.05, "HSE06, relaxed": -0.51}, {"member": "cell 4, site 160 (In3Ga)", "note": "Its charges' forms lie 2.2 Å apart.", "r²SCAN": -0.77, "HSE06": -0.67, "DD-PBE0": -1.02, "HISS": -1.1, "HSE06, relaxed": -0.7}, {"member": "cell 5, site 107 (In3Zn)", "r²SCAN": -0.52, "HSE06": -0.5, "DD-PBE0": -0.86, "HISS": -1.05, "HSE06, relaxed": -0.52}, {"member": "cell 5, site 126 (In3)", "r²SCAN": -0.7, "HSE06": -0.73, "DD-PBE0": -1.09, "HISS": -1.31, "HSE06, relaxed": -0.75}, {"member": "cell 6, site 71 (In2GaZn)", "r²SCAN": -0.05, "HSE06": -0.04, "DD-PBE0": -0.39, "HISS": -0.52, "HSE06, relaxed": -0.07}, {"member": "cell 6, site 84 (In4)", "r²SCAN": -1.13, "HSE06": -1.18, "DD-PBE0": -1.54, "HISS": -1.78}, {"member": "cell 7, site 113 (In2Ga)", "r²SCAN": -0.52, "HSE06": -0.63, "DD-PBE0": -1.0, "HISS": -1.3, "HSE06, relaxed": -0.63}, {"member": "cell 7, site 151 (In4)", "r²SCAN": -0.08, "HSE06": 0.03, "DD-PBE0": -0.3, "HISS": -0.3, "HSE06, relaxed": 0.03}, {"member": "cell 8, site 108 (In2Zn)", "note": "Its defect led to a lower form of the cell.", "r²SCAN": -0.24, "HSE06": -0.31, "DD-PBE0": -0.68, "HISS": -0.97, "HSE06, relaxed": -0.36}, {"member": "cell 8, site 148 (InGa2)", "r²SCAN": 0.05, "HSE06": 0.04, "DD-PBE0": -0.31, "HISS": -0.48, "HSE06, relaxed": 0.01}], "agreement": {"margin": 0.05, "all methods": {"on_each_member's_sign": {"agree": 13, "disagree": 0, "too_close_to_tell": 3}, "on_each_pair's_order": {"agree": 97, "disagree": 4, "too_close_to_tell": 19}}, "HSE06 against r²SCAN": {"on_each_member's_sign": {"agree": 13, "disagree": 0, "too_close_to_tell": 3}, "on_each_pair's_order": {"agree": 105, "disagree": 1, "too_close_to_tell": 14}, "mean_difference": -0.015, "mean_absolute_difference_as_percent_of_the_mean_size": 11.9, "mean_absolute_difference_in_changes_between_members_as_percent_of_their_mean_size": 20.3}, "DD-PBE0 against r²SCAN": {"on_each_member's_sign": {"agree": 14, "disagree": 0, "too_close_to_tell": 2}, "on_each_pair's_order": {"agree": 105, "disagree": 1, "too_close_to_tell": 14}, "mean_difference": -0.371, "mean_absolute_difference_as_percent_of_the_mean_size": 76.5, "mean_absolute_difference_in_changes_between_members_as_percent_of_their_mean_size": 22.9}, "HISS against r²SCAN": {"on_each_member's_sign": {"agree": 14, "disagree": 0, "too_close_to_tell": 2}, "on_each_pair's_order": {"agree": 99, "disagree": 4, "too_close_to_tell": 17}, "mean_difference": -0.566, "mean_absolute_difference_as_percent_of_the_mean_size": 116.8, "mean_absolute_difference_in_changes_between_members_as_percent_of_their_mean_size": 47.0}, "HSE06, relaxed against r²SCAN": {"on_each_member's_sign": {"agree": 11, "disagree": 0, "too_close_to_tell": 3}, "on_each_pair's_order": {"agree": 78, "disagree": 0, "too_close_to_tell": 13}, "mean_difference": -0.0314, "mean_absolute_difference_as_percent_of_the_mean_size": 14.0, "mean_absolute_difference_in_changes_between_members_as_percent_of_their_mean_size": 22.4}}}, {"quantity": "the level (0/−1) from the conduction edge, in eV", "methods_and_checks": ["Plane-wave PAW DFT in our DFT code, in periodic amorphous cells of about 72 metal atoms that a learned potential quenched and r²SCAN relaxed. r²SCAN found the structures, and the hybrids are single points there. DD-PBE0 has 1/ε∞ of exact exchange, and HISS is a double range-separated hybrid. Each site is an O that was chosen at random, apart from its cell's others. \"HSE06, relaxed\" is no single point, but has each structure converged again in HSE06. At each charge DFT relaxed starting structures about the site. Where a first round of those gave a form of the wanted sort, with an even number of electrons, a learned potential proposed more. The lowest form of that sort was taken, which needn't be the lowest in the cell. Where hops were searched, it then settled, step by step, into any lower minimum that it reaches with its charge kept, either over less than 0.2 eV or, if that minimum is no hop away, by a way no higher than its lowest hop. The film wasn't annealed about it. At −1 it's the ion N³⁻ at the chosen O's site, or within 2.5 Å of it. At 0 that N has one hole, and at +1 it's bonded to a neighbouring O, wherever the two then lie. A lone N with two holes, or one that is bonded to several O, wasn't searched. A single hole counts as trapped if two atoms have at least 0.45 of its spin in r²SCAN, by Hirshfeld's moments. r²SCAN tends to spread a hole, and to distort the film too little about it. It may find none where a hybrid would, and the hybrids' single points may bind one too weakly. That, or a missed form, would make the correlation energy U too low. A formation energy has the Fermi level at the same method's conduction edge, counts N from ½N₂ and O from ½O₂ at rest, and has Kumagai and Oba's correction for a charge's images. A level (q/q′) is the Fermi level at which those charges' lowest forms tie. Unless they say otherwise, levels are counted from the same method's conduction edge in the perfect cell, with its atoms at rest, so a positive one is in the band. The valence edge is that cell's highest filled level, and a level under it means that the holes would rather be in the band. Two charges' forms may lie at different places, and what is calculated from both then includes the energy of that move. A site that has no such form, as one that traps nothing, has no value. At 30 sites of ten such defects in three compositions, r²SCAN's search was repeated with up to twice the starts and other random shakes. Of their 55 forms, 51 kept their energy within 0.05 eV. The other four differed by 0.3 to 0.5 eV (20 to 35% of r²SCAN's mean gap), two each way, so a search can miss a lower form. In cells four times as large, relaxed again in r²SCAN at the lower cutoff and with no new search, 55 formation energies moved by 0.13 eV, and 39 levels by 0.12 (root mean squares; both about 9% of that gap). Those of charged added O, of two holes and of two trapped electrons moved by up to 0.5. At the same structures, 16 r²SCAN levels differed in VASP by 0.04 eV, and 47 formation energies by 0.08 (root mean squares; 3 and 6% of that gap). From each method's conduction edge, 27 two-electron levels of added O, and of N, F or Cl in an O's place, lay on average 0.60 eV higher in r²SCAN than in the RPA with G₀W₀'s edge, and 0.42 higher in HSE06 (20 and 14% of G₀W₀'s gap). DD-PBE0's and HISS's differed from the RPA's by 2 and 4% of it (root mean squares). No energy or level of this defect in an amorphous film was compared with a measurement, so those and their trends with composition are unchecked. In crystals, the enthalpies of making Zn₃N₂, GaN and InN from their metals' oxides and N₂, with O₂ given off, were compared with measured ones, at 298 K and with r²SCAN's harmonic modes. HSE06's were 8% too low (0.39 eV for each N; a root mean square), which misses our bar of 0.2 eV, DD-PBE0's 8%, r²SCAN's 6% and HISS's 3%. HSE06's changes between metals were off by 22% of the measured changes, within our bar of 50%. In crystalline ZnO, the (0/−1) level's depth under the conduction edge was compared with a measured optical threshold. HSE06's was 45% too shallow (0.95 eV), which misses our bar of 0.3 eV, r²SCAN's 72%, DD-PBE0's 30% and HISS's 27%, though a threshold can overstate a level's depth. There HSE06 puts most of the neutral form's hole on N, as is observed. The level's change between oxides is unchecked. HSE06's gap of amorphous InGaZnO₄ is 21% under measured ones, and DD-PBE0's and HISS's are 8 to 9% over."], "members": [{"member": "cell 1, site 124 (In3)", "r²SCAN": -0.19, "HSE06": -0.46, "DD-PBE0": -0.79, "HISS": -0.73, "HSE06, relaxed": -0.49}, {"member": "cell 1, site 95 (In2Zn)", "r²SCAN": -0.21, "HSE06": -0.56, "DD-PBE0": -0.89, "HISS": -0.84, "HSE06, relaxed": -0.6}, {"member": "cell 2, site 106 (In3)", "r²SCAN": 0.05, "HSE06": -0.26, "DD-PBE0": -0.59, "HISS": -0.55, "HSE06, relaxed": -0.29}, {"member": "cell 2, site 159 (In2Zn2)", "r²SCAN": -0.33, "HSE06": -0.69, "DD-PBE0": -1.03, "HISS": -1.04, "HSE06, relaxed": -0.73}, {"member": "cell 3, site 118 (InZn2)", "note": "One of its forms is shallow in r²SCAN.", "r²SCAN": 0.19, "HSE06": -0.05, "DD-PBE0": -0.38, "HISS": -0.27, "HSE06, relaxed": -0.09}, {"member": "cell 3, site 136 (In3Ga)", "r²SCAN": -0.7, "HSE06": -1.02, "DD-PBE0": -1.36, "HISS": -1.36, "HSE06, relaxed": -1.09}, {"member": "cell 4, site 144 (InZn3)", "note": "One of its forms is shallow in r²SCAN.", "r²SCAN": 0.14, "HSE06": -0.09, "DD-PBE0": -0.42, "HISS": -0.32, "HSE06, relaxed": -0.14}, {"member": "cell 4, site 160 (In3Ga)", "r²SCAN": -0.6, "HSE06": -0.89, "DD-PBE0": -1.22, "HISS": -1.16, "HSE06, relaxed": -0.93}, {"member": "cell 5, site 107 (In3Zn)", "r²SCAN": -0.77, "HSE06": -1.15, "DD-PBE0": -1.49, "HISS": -1.52, "HSE06, relaxed": -1.18}, {"member": "cell 5, site 126 (In3)", "r²SCAN": 0.16, "HSE06": -0.06, "DD-PBE0": -0.37, "HISS": -0.18, "HSE06, relaxed": -0.09}, {"member": "cell 6, site 71 (In2GaZn)", "r²SCAN": -0.24, "HSE06": -0.56, "DD-PBE0": -0.89, "HISS": -0.88, "HSE06, relaxed": -0.59}, {"member": "cell 6, site 84 (In4)", "r²SCAN": -0.68, "HSE06": -1.02, "DD-PBE0": -1.36, "HISS": -1.4}, {"member": "cell 7, site 113 (In2Ga)", "note": "One of its forms is shallow in r²SCAN.", "r²SCAN": 0.08, "HSE06": -0.16, "DD-PBE0": -0.48, "HISS": -0.37, "HSE06, relaxed": -0.2}, {"member": "cell 7, site 151 (In4)", "r²SCAN": -0.46, "HSE06": -0.74, "DD-PBE0": -1.07, "HISS": -1.03, "HSE06, relaxed": -0.76}, {"member": "cell 8, site 108 (In2Zn)", "note": "Its defect led to a lower form of the cell.", "r²SCAN": -0.38, "HSE06": -0.59, "DD-PBE0": -0.91, "HISS": -0.76, "HSE06, relaxed": -0.65}, {"member": "cell 8, site 148 (InGa2)", "note": "One of its forms is shallow in r²SCAN.", "r²SCAN": 0.46, "HSE06": 0.24, "DD-PBE0": -0.09, "HISS": 0.01, "HSE06, relaxed": 0.2}], "agreement": {"margin": 0.05, "all methods": {"on_each_member's_sign": {"agree": 10, "disagree": 5, "too_close_to_tell": 1}, "on_each_pair's_order": {"agree": 106, "disagree": 2, "too_close_to_tell": 12}}, "HSE06 against r²SCAN": {"on_each_member's_sign": {"agree": 11, "disagree": 3, "too_close_to_tell": 2}, "on_each_pair's_order": {"agree": 108, "disagree": 0, "too_close_to_tell": 12}, "mean_difference": -0.286, "mean_absolute_difference_as_percent_of_the_mean_size": 81.2, "mean_absolute_difference_in_changes_between_members_as_percent_of_their_mean_size": 15.1}, "DD-PBE0 against r²SCAN": {"on_each_member's_sign": {"agree": 10, "disagree": 5, "too_close_to_tell": 1}, "on_each_pair's_order": {"agree": 108, "disagree": 0, "too_close_to_tell": 12}, "mean_difference": -0.616, "mean_absolute_difference_as_percent_of_the_mean_size": 174.8, "mean_absolute_difference_in_changes_between_members_as_percent_of_their_mean_size": 16.8}, "HISS against r²SCAN": {"on_each_member's_sign": {"agree": 10, "disagree": 4, "too_close_to_tell": 2}, "on_each_pair's_order": {"agree": 106, "disagree": 2, "too_close_to_tell": 12}, "mean_difference": -0.557, "mean_absolute_difference_as_percent_of_the_mean_size": 158.2, "mean_absolute_difference_in_changes_between_members_as_percent_of_their_mean_size": 33.7}, "HSE06, relaxed against r²SCAN": {"on_each_member's_sign": {"agree": 10, "disagree": 4, "too_close_to_tell": 1}, "on_each_pair's_order": {"agree": 95, "disagree": 0, "too_close_to_tell": 10}, "mean_difference": -0.322, "mean_absolute_difference_as_percent_of_the_mean_size": 97.4, "mean_absolute_difference_in_changes_between_members_as_percent_of_their_mean_size": 15.0}}}, {"quantity": "the level (+1/−1) over the valence edge, in eV", "methods_and_checks": ["Plane-wave PAW DFT in our DFT code, in periodic amorphous cells of about 72 metal atoms that a learned potential quenched and r²SCAN relaxed. r²SCAN found the structures, and the hybrids are single points there. DD-PBE0 has 1/ε∞ of exact exchange, and HISS is a double range-separated hybrid. Each site is an O that was chosen at random, apart from its cell's others. \"HSE06, relaxed\" is no single point, but has each structure converged again in HSE06. At each charge DFT relaxed starting structures about the site. Where a first round of those gave a form of the wanted sort, with an even number of electrons, a learned potential proposed more. The lowest form of that sort was taken, which needn't be the lowest in the cell. Where hops were searched, it then settled, step by step, into any lower minimum that it reaches with its charge kept, either over less than 0.2 eV or, if that minimum is no hop away, by a way no higher than its lowest hop. The film wasn't annealed about it. At −1 it's the ion N³⁻ at the chosen O's site, or within 2.5 Å of it. At 0 that N has one hole, and at +1 it's bonded to a neighbouring O, wherever the two then lie. A lone N with two holes, or one that is bonded to several O, wasn't searched. A single hole counts as trapped if two atoms have at least 0.45 of its spin in r²SCAN, by Hirshfeld's moments. r²SCAN tends to spread a hole, and to distort the film too little about it. It may find none where a hybrid would, and the hybrids' single points may bind one too weakly. That, or a missed form, would make the correlation energy U too low. A formation energy has the Fermi level at the same method's conduction edge, counts N from ½N₂ and O from ½O₂ at rest, and has Kumagai and Oba's correction for a charge's images. A level (q/q′) is the Fermi level at which those charges' lowest forms tie. Unless they say otherwise, levels are counted from the same method's conduction edge in the perfect cell, with its atoms at rest, so a positive one is in the band. The valence edge is that cell's highest filled level, and a level under it means that the holes would rather be in the band. Two charges' forms may lie at different places, and what is calculated from both then includes the energy of that move. A site that has no such form, as one that traps nothing, has no value. At 30 sites of ten such defects in three compositions, r²SCAN's search was repeated with up to twice the starts and other random shakes. Of their 55 forms, 51 kept their energy within 0.05 eV. The other four differed by 0.3 to 0.5 eV (20 to 35% of r²SCAN's mean gap), two each way, so a search can miss a lower form. In cells four times as large, relaxed again in r²SCAN at the lower cutoff and with no new search, 55 formation energies moved by 0.13 eV, and 39 levels by 0.12 (root mean squares; both about 9% of that gap). Those of charged added O, of two holes and of two trapped electrons moved by up to 0.5. At the same structures, 16 r²SCAN levels differed in VASP by 0.04 eV, and 47 formation energies by 0.08 (root mean squares; 3 and 6% of that gap). From each method's conduction edge, 27 two-electron levels of added O, and of N, F or Cl in an O's place, lay on average 0.60 eV higher in r²SCAN than in the RPA with G₀W₀'s edge, and 0.42 higher in HSE06 (20 and 14% of G₀W₀'s gap). DD-PBE0's and HISS's differed from the RPA's by 2 and 4% of it (root mean squares). No energy or level of this defect in an amorphous film was compared with a measurement, so those and their trends with composition are unchecked. In crystals, the enthalpies of making Zn₃N₂, GaN and InN from their metals' oxides and N₂, with O₂ given off, were compared with measured ones, at 298 K and with r²SCAN's harmonic modes. HSE06's were 8% too low (0.39 eV for each N; a root mean square), which misses our bar of 0.2 eV, DD-PBE0's 8%, r²SCAN's 6% and HISS's 3%. HSE06's changes between metals were off by 22% of the measured changes, within our bar of 50%. In crystalline ZnO, the (0/−1) level's depth under the conduction edge was compared with a measured optical threshold. HSE06's was 45% too shallow (0.95 eV), which misses our bar of 0.3 eV, r²SCAN's 72%, DD-PBE0's 30% and HISS's 27%, though a threshold can overstate a level's depth. There HSE06 puts most of the neutral form's hole on N, as is observed. The level's change between oxides is unchecked. HSE06's gap of amorphous InGaZnO₄ is 21% under measured ones, and DD-PBE0's and HISS's are 8 to 9% over."], "members": [{"member": "cell 1, site 124 (In3)", "r²SCAN": 0.86, "HSE06": 1.7, "DD-PBE0": 2.14, "HISS": 2.18, "HSE06, relaxed": 1.77}, {"member": "cell 1, site 95 (In2Zn)", "note": "Its charges' forms lie 3.1 Å apart.", "r²SCAN": 0.91, "HSE06": 1.74, "DD-PBE0": 2.19, "HISS": 2.28, "HSE06, relaxed": 1.81}, {"member": "cell 2, site 106 (In3)", "r²SCAN": 1.03, "HSE06": 1.95, "DD-PBE0": 2.39, "HISS": 2.41, "HSE06, relaxed": 1.97}, {"member": "cell 2, site 159 (In2Zn2)", "r²SCAN": 0.68, "HSE06": 1.56, "DD-PBE0": 2.0, "HISS": 2.01, "HSE06, relaxed": 1.6}, {"member": "cell 3, site 118 (InZn2)", "note": "One of its forms is shallow in r²SCAN.", "r²SCAN": 0.79, "HSE06": 1.67, "DD-PBE0": 2.11, "HISS": 2.08}, {"member": "cell 3, site 136 (In3Ga)", "r²SCAN": 0.31, "HSE06": 1.26, "DD-PBE0": 1.7, "HISS": 1.72, "HSE06, relaxed": 1.31}, {"member": "cell 4, site 144 (InZn3)", "note": "One of its forms is shallow in r²SCAN.", "r²SCAN": 1.16, "HSE06": 2.1, "DD-PBE0": 2.55, "HISS": 2.62, "HSE06, relaxed": 2.16}, {"member": "cell 4, site 160 (In3Ga)", "note": "Its charges' forms lie 2.2 Å apart.", "r²SCAN": 0.62, "HSE06": 1.61, "DD-PBE0": 2.05, "HISS": 2.17, "HSE06, relaxed": 1.67}, {"member": "cell 5, site 107 (In3Zn)", "r²SCAN": 0.6, "HSE06": 1.5, "DD-PBE0": 1.94, "HISS": 1.95, "HSE06, relaxed": 1.53}, {"member": "cell 5, site 126 (In3)", "note": "Its charges' forms lie 2.1 Å apart.", "r²SCAN": 0.97, "HSE06": 1.93, "DD-PBE0": 2.38, "HISS": 2.49, "HSE06, relaxed": 1.97}, {"member": "cell 6, site 71 (In2GaZn)", "r²SCAN": 1.08, "HSE06": 1.99, "DD-PBE0": 2.44, "HISS": 2.53, "HSE06, relaxed": 2.03}, {"member": "cell 6, site 84 (In4)", "r²SCAN": 0.32, "HSE06": 1.19, "DD-PBE0": 1.63, "HISS": 1.64, "HSE06, relaxed": 1.22}, {"member": "cell 7, site 113 (In2Ga)", "note": "One of its forms is shallow in r²SCAN.", "r²SCAN": 0.92, "HSE06": 1.79, "DD-PBE0": 2.23, "HISS": 2.24, "HSE06, relaxed": 1.82}, {"member": "cell 7, site 151 (In4)", "r²SCAN": 0.87, "HSE06": 1.84, "DD-PBE0": 2.28, "HISS": 2.41, "HSE06, relaxed": 1.87}, {"member": "cell 8, site 108 (In2Zn)", "note": "Its defect led to a lower form of the cell.", "r²SCAN": 0.79, "HSE06": 1.7, "DD-PBE0": 2.14, "HISS": 2.17, "HSE06, relaxed": 1.72}, {"member": "cell 8, site 148 (InGa2)", "note": "One of its forms is shallow in r²SCAN.", "r²SCAN": 1.21, "HSE06": 2.14, "DD-PBE0": 2.59, "HISS": 2.66, "HSE06, relaxed": 2.17}], "agreement": {"margin": 0.05, "all methods": {"on_each_member's_sign": {"agree": 16, "disagree": 0}, "on_each_pair's_order": {"agree": 98, "disagree": 3, "too_close_to_tell": 19}}, "HSE06 against r²SCAN": {"on_each_member's_sign": {"agree": 16, "disagree": 0}, "on_each_pair's_order": {"agree": 104, "disagree": 0, "too_close_to_tell": 16}, "mean_difference": 0.909, "mean_absolute_difference_as_percent_of_the_mean_size": 110.9, "mean_absolute_difference_in_changes_between_members_as_percent_of_their_mean_size": 17.9}, "DD-PBE0 against r²SCAN": {"on_each_member's_sign": {"agree": 16, "disagree": 0}, "on_each_pair's_order": {"agree": 104, "disagree": 0, "too_close_to_tell": 16}, "mean_difference": 1.35, "mean_absolute_difference_as_percent_of_the_mean_size": 164.9, "mean_absolute_difference_in_changes_between_members_as_percent_of_their_mean_size": 18.2}, "HISS against r²SCAN": {"on_each_member's_sign": {"agree": 16, "disagree": 0}, "on_each_pair's_order": {"agree": 101, "disagree": 3, "too_close_to_tell": 16}, "mean_difference": 1.4, "mean_absolute_difference_as_percent_of_the_mean_size": 171.0, "mean_absolute_difference_in_changes_between_members_as_percent_of_their_mean_size": 32.1}, "HSE06, relaxed against r²SCAN": {"on_each_member's_sign": {"agree": 15, "disagree": 0}, "on_each_pair's_order": {"agree": 90, "disagree": 1, "too_close_to_tell": 14}, "mean_difference": 0.953, "mean_absolute_difference_as_percent_of_the_mean_size": 115.9, "mean_absolute_difference_in_changes_between_members_as_percent_of_their_mean_size": 17.1}}}, {"quantity": "the level (+1/0) over the valence edge, in eV", "methods_and_checks": ["Plane-wave PAW DFT in our DFT code, in periodic amorphous cells of about 72 metal atoms that a learned potential quenched and r²SCAN relaxed. r²SCAN found the structures, and the hybrids are single points there. DD-PBE0 has 1/ε∞ of exact exchange, and HISS is a double range-separated hybrid. Each site is an O that was chosen at random, apart from its cell's others. \"HSE06, relaxed\" is no single point, but has each structure converged again in HSE06. At each charge DFT relaxed starting structures about the site. Where a first round of those gave a form of the wanted sort, with an even number of electrons, a learned potential proposed more. The lowest form of that sort was taken, which needn't be the lowest in the cell. Where hops were searched, it then settled, step by step, into any lower minimum that it reaches with its charge kept, either over less than 0.2 eV or, if that minimum is no hop away, by a way no higher than its lowest hop. The film wasn't annealed about it. At −1 it's the ion N³⁻ at the chosen O's site, or within 2.5 Å of it. At 0 that N has one hole, and at +1 it's bonded to a neighbouring O, wherever the two then lie. A lone N with two holes, or one that is bonded to several O, wasn't searched. A single hole counts as trapped if two atoms have at least 0.45 of its spin in r²SCAN, by Hirshfeld's moments. r²SCAN tends to spread a hole, and to distort the film too little about it. It may find none where a hybrid would, and the hybrids' single points may bind one too weakly. That, or a missed form, would make the correlation energy U too low. A formation energy has the Fermi level at the same method's conduction edge, counts N from ½N₂ and O from ½O₂ at rest, and has Kumagai and Oba's correction for a charge's images. A level (q/q′) is the Fermi level at which those charges' lowest forms tie. Unless they say otherwise, levels are counted from the same method's conduction edge in the perfect cell, with its atoms at rest, so a positive one is in the band. The valence edge is that cell's highest filled level, and a level under it means that the holes would rather be in the band. Two charges' forms may lie at different places, and what is calculated from both then includes the energy of that move. A site that has no such form, as one that traps nothing, has no value. At 30 sites of ten such defects in three compositions, r²SCAN's search was repeated with up to twice the starts and other random shakes. Of their 55 forms, 51 kept their energy within 0.05 eV. The other four differed by 0.3 to 0.5 eV (20 to 35% of r²SCAN's mean gap), two each way, so a search can miss a lower form. In cells four times as large, relaxed again in r²SCAN at the lower cutoff and with no new search, 55 formation energies moved by 0.13 eV, and 39 levels by 0.12 (root mean squares; both about 9% of that gap). Those of charged added O, of two holes and of two trapped electrons moved by up to 0.5. At the same structures, 16 r²SCAN levels differed in VASP by 0.04 eV, and 47 formation energies by 0.08 (root mean squares; 3 and 6% of that gap). From each method's conduction edge, 27 two-electron levels of added O, and of N, F or Cl in an O's place, lay on average 0.60 eV higher in r²SCAN than in the RPA with G₀W₀'s edge, and 0.42 higher in HSE06 (20 and 14% of G₀W₀'s gap). DD-PBE0's and HISS's differed from the RPA's by 2 and 4% of it (root mean squares). No energy or level of this defect in an amorphous film was compared with a measurement, so those and their trends with composition are unchecked. In crystals, the enthalpies of making Zn₃N₂, GaN and InN from their metals' oxides and N₂, with O₂ given off, were compared with measured ones, at 298 K and with r²SCAN's harmonic modes. HSE06's were 8% too low (0.39 eV for each N; a root mean square), which misses our bar of 0.2 eV, DD-PBE0's 8%, r²SCAN's 6% and HISS's 3%. HSE06's changes between metals were off by 22% of the measured changes, within our bar of 50%. In crystalline ZnO, the (0/−1) level's depth under the conduction edge was compared with a measured optical threshold. HSE06's was 45% too shallow (0.95 eV), which misses our bar of 0.3 eV, r²SCAN's 72%, DD-PBE0's 30% and HISS's 27%, though a threshold can overstate a level's depth. There HSE06 puts most of the neutral form's hole on N, as is observed. The level's change between oxides is unchecked. HSE06's gap of amorphous InGaZnO₄ is 21% under measured ones, and DD-PBE0's and HISS's are 8 to 9% over."], "members": [{"member": "cell 1, site 124 (In3)", "r²SCAN": 0.72, "HSE06": 1.65, "DD-PBE0": 2.07, "HISS": 1.97, "HSE06, relaxed": 1.72}, {"member": "cell 1, site 95 (In2Zn)", "note": "Its charges' forms lie 2.9 Å apart.", "r²SCAN": 0.84, "HSE06": 1.83, "DD-PBE0": 2.26, "HISS": 2.28, "HSE06, relaxed": 1.91}, {"member": "cell 2, site 106 (In3)", "r²SCAN": 0.94, "HSE06": 2.03, "DD-PBE0": 2.46, "HISS": 2.36, "HSE06, relaxed": 2.05}, {"member": "cell 2, site 159 (In2Zn2)", "r²SCAN": 0.61, "HSE06": 1.69, "DD-PBE0": 2.12, "HISS": 2.06, "HSE06, relaxed": 1.74}, {"member": "cell 3, site 118 (InZn2)", "r²SCAN": 0.24, "HSE06": 1.18, "DD-PBE0": 1.59, "HISS": 1.3}, {"member": "cell 3, site 136 (In3Ga)", "r²SCAN": 0.19, "HSE06": 1.32, "DD-PBE0": 1.75, "HISS": 1.69, "HSE06, relaxed": 1.38}, {"member": "cell 4, site 144 (InZn3)", "r²SCAN": 0.87, "HSE06": 1.91, "DD-PBE0": 2.34, "HISS": 2.25, "HSE06, relaxed": 1.97}, {"member": "cell 4, site 160 (In3Ga)", "note": "Its charges' forms lie 2.2 Å apart.", "r²SCAN": 0.54, "HSE06": 1.72, "DD-PBE0": 2.15, "HISS": 2.2, "HSE06, relaxed": 1.79}, {"member": "cell 5, site 107 (In3Zn)", "r²SCAN": 0.72, "HSE06": 1.82, "DD-PBE0": 2.26, "HISS": 2.18, "HSE06, relaxed": 1.86}, {"member": "cell 5, site 126 (In3)", "r²SCAN": 0.54, "HSE06": 1.59, "DD-PBE0": 2.02, "HISS": 1.92, "HSE06, relaxed": 1.64}, {"member": "cell 6, site 71 (In2GaZn)", "r²SCAN": 1.18, "HSE06": 2.25, "DD-PBE0": 2.69, "HISS": 2.71, "HSE06, relaxed": 2.29}, {"member": "cell 6, site 84 (In4)", "r²SCAN": 0.09, "HSE06": 1.11, "DD-PBE0": 1.54, "HISS": 1.45}, {"member": "cell 7, site 113 (In2Ga)", "r²SCAN": 0.62, "HSE06": 1.56, "DD-PBE0": 1.97, "HISS": 1.77, "HSE06, relaxed": 1.61}, {"member": "cell 7, site 151 (In4)", "r²SCAN": 1.06, "HSE06": 2.22, "DD-PBE0": 2.67, "HISS": 2.78, "HSE06, relaxed": 2.27}, {"member": "cell 8, site 108 (In2Zn)", "note": "Its defect led to a lower form of the cell.", "r²SCAN": 0.86, "HSE06": 1.84, "DD-PBE0": 2.26, "HISS": 2.06, "HSE06, relaxed": 1.86}, {"member": "cell 8, site 148 (InGa2)", "r²SCAN": 1.0, "HSE06": 2.03, "DD-PBE0": 2.47, "HISS": 2.42, "HSE06, relaxed": 2.08}], "agreement": {"margin": 0.05, "all methods": {"on_each_member's_sign": {"agree": 16, "disagree": 0}, "on_each_pair's_order": {"agree": 98, "disagree": 9, "too_close_to_tell": 13}}, "HSE06 against r²SCAN": {"on_each_member's_sign": {"agree": 16, "disagree": 0}, "on_each_pair's_order": {"agree": 104, "disagree": 2, "too_close_to_tell": 14}, "mean_difference": 1.05, "mean_absolute_difference_as_percent_of_the_mean_size": 151.8, "mean_absolute_difference_in_changes_between_members_as_percent_of_their_mean_size": 24.9}, "DD-PBE0 against r²SCAN": {"on_each_member's_sign": {"agree": 16, "disagree": 0}, "on_each_pair's_order": {"agree": 102, "disagree": 2, "too_close_to_tell": 16}, "mean_difference": 1.48, "mean_absolute_difference_as_percent_of_the_mean_size": 214.2, "mean_absolute_difference_in_changes_between_members_as_percent_of_their_mean_size": 27.3}, "HISS against r²SCAN": {"on_each_member's_sign": {"agree": 16, "disagree": 0}, "on_each_pair's_order": {"agree": 100, "disagree": 9, "too_close_to_tell": 11}, "mean_difference": 1.4, "mean_absolute_difference_as_percent_of_the_mean_size": 203.1, "mean_absolute_difference_in_changes_between_members_as_percent_of_their_mean_size": 53.9}, "HSE06, relaxed against r²SCAN": {"on_each_member's_sign": {"agree": 14, "disagree": 0}, "on_each_pair's_order": {"agree": 76, "disagree": 2, "too_close_to_tell": 13}, "mean_difference": 1.11, "mean_absolute_difference_as_percent_of_the_mean_size": 144.8, "mean_absolute_difference_in_changes_between_members_as_percent_of_their_mean_size": 30.5}}}, {"quantity": "the level (0/−1) over the valence edge, in eV", "methods_and_checks": ["Plane-wave PAW DFT in our DFT code, in periodic amorphous cells of about 72 metal atoms that a learned potential quenched and r²SCAN relaxed. r²SCAN found the structures, and the hybrids are single points there. DD-PBE0 has 1/ε∞ of exact exchange, and HISS is a double range-separated hybrid. Each site is an O that was chosen at random, apart from its cell's others. \"HSE06, relaxed\" is no single point, but has each structure converged again in HSE06. At each charge DFT relaxed starting structures about the site. Where a first round of those gave a form of the wanted sort, with an even number of electrons, a learned potential proposed more. The lowest form of that sort was taken, which needn't be the lowest in the cell. Where hops were searched, it then settled, step by step, into any lower minimum that it reaches with its charge kept, either over less than 0.2 eV or, if that minimum is no hop away, by a way no higher than its lowest hop. The film wasn't annealed about it. At −1 it's the ion N³⁻ at the chosen O's site, or within 2.5 Å of it. At 0 that N has one hole, and at +1 it's bonded to a neighbouring O, wherever the two then lie. A lone N with two holes, or one that is bonded to several O, wasn't searched. A single hole counts as trapped if two atoms have at least 0.45 of its spin in r²SCAN, by Hirshfeld's moments. r²SCAN tends to spread a hole, and to distort the film too little about it. It may find none where a hybrid would, and the hybrids' single points may bind one too weakly. That, or a missed form, would make the correlation energy U too low. A formation energy has the Fermi level at the same method's conduction edge, counts N from ½N₂ and O from ½O₂ at rest, and has Kumagai and Oba's correction for a charge's images. A level (q/q′) is the Fermi level at which those charges' lowest forms tie. Unless they say otherwise, levels are counted from the same method's conduction edge in the perfect cell, with its atoms at rest, so a positive one is in the band. The valence edge is that cell's highest filled level, and a level under it means that the holes would rather be in the band. Two charges' forms may lie at different places, and what is calculated from both then includes the energy of that move. A site that has no such form, as one that traps nothing, has no value. At 30 sites of ten such defects in three compositions, r²SCAN's search was repeated with up to twice the starts and other random shakes. Of their 55 forms, 51 kept their energy within 0.05 eV. The other four differed by 0.3 to 0.5 eV (20 to 35% of r²SCAN's mean gap), two each way, so a search can miss a lower form. In cells four times as large, relaxed again in r²SCAN at the lower cutoff and with no new search, 55 formation energies moved by 0.13 eV, and 39 levels by 0.12 (root mean squares; both about 9% of that gap). Those of charged added O, of two holes and of two trapped electrons moved by up to 0.5. At the same structures, 16 r²SCAN levels differed in VASP by 0.04 eV, and 47 formation energies by 0.08 (root mean squares; 3 and 6% of that gap). From each method's conduction edge, 27 two-electron levels of added O, and of N, F or Cl in an O's place, lay on average 0.60 eV higher in r²SCAN than in the RPA with G₀W₀'s edge, and 0.42 higher in HSE06 (20 and 14% of G₀W₀'s gap). DD-PBE0's and HISS's differed from the RPA's by 2 and 4% of it (root mean squares). No energy or level of this defect in an amorphous film was compared with a measurement, so those and their trends with composition are unchecked. In crystals, the enthalpies of making Zn₃N₂, GaN and InN from their metals' oxides and N₂, with O₂ given off, were compared with measured ones, at 298 K and with r²SCAN's harmonic modes. HSE06's were 8% too low (0.39 eV for each N; a root mean square), which misses our bar of 0.2 eV, DD-PBE0's 8%, r²SCAN's 6% and HISS's 3%. HSE06's changes between metals were off by 22% of the measured changes, within our bar of 50%. In crystalline ZnO, the (0/−1) level's depth under the conduction edge was compared with a measured optical threshold. HSE06's was 45% too shallow (0.95 eV), which misses our bar of 0.3 eV, r²SCAN's 72%, DD-PBE0's 30% and HISS's 27%, though a threshold can overstate a level's depth. There HSE06 puts most of the neutral form's hole on N, as is observed. The level's change between oxides is unchecked. HSE06's gap of amorphous InGaZnO₄ is 21% under measured ones, and DD-PBE0's and HISS's are 8 to 9% over."], "members": [{"member": "cell 1, site 124 (In3)", "r²SCAN": 1.0, "HSE06": 1.75, "DD-PBE0": 2.21, "HISS": 2.39, "HSE06, relaxed": 1.83}, {"member": "cell 1, site 95 (In2Zn)", "r²SCAN": 0.99, "HSE06": 1.66, "DD-PBE0": 2.11, "HISS": 2.27, "HSE06, relaxed": 1.71}, {"member": "cell 2, site 106 (In3)", "r²SCAN": 1.12, "HSE06": 1.86, "DD-PBE0": 2.32, "HISS": 2.46, "HSE06, relaxed": 1.9}, {"member": "cell 2, site 159 (In2Zn2)", "r²SCAN": 0.74, "HSE06": 1.43, "DD-PBE0": 1.87, "HISS": 1.96, "HSE06, relaxed": 1.47}, {"member": "cell 3, site 118 (InZn2)", "note": "One of its forms is shallow in r²SCAN.", "r²SCAN": 1.33, "HSE06": 2.17, "DD-PBE0": 2.63, "HISS": 2.85, "HSE06, relaxed": 2.24}, {"member": "cell 3, site 136 (In3Ga)", "r²SCAN": 0.44, "HSE06": 1.2, "DD-PBE0": 1.65, "HISS": 1.76, "HSE06, relaxed": 1.24}, {"member": "cell 4, site 144 (InZn3)", "note": "One of its forms is shallow in r²SCAN.", "r²SCAN": 1.45, "HSE06": 2.3, "DD-PBE0": 2.76, "HISS": 2.98, "HSE06, relaxed": 2.34}, {"member": "cell 4, site 160 (In3Ga)", "r²SCAN": 0.71, "HSE06": 1.5, "DD-PBE0": 1.95, "HISS": 2.14, "HSE06, relaxed": 1.56}, {"member": "cell 5, site 107 (In3Zn)", "r²SCAN": 0.48, "HSE06": 1.18, "DD-PBE0": 1.63, "HISS": 1.71, "HSE06, relaxed": 1.21}, {"member": "cell 5, site 126 (In3)", "r²SCAN": 1.4, "HSE06": 2.27, "DD-PBE0": 2.74, "HISS": 3.05, "HSE06, relaxed": 2.3}, {"member": "cell 6, site 71 (In2GaZn)", "r²SCAN": 0.99, "HSE06": 1.73, "DD-PBE0": 2.19, "HISS": 2.35, "HSE06, relaxed": 1.77}, {"member": "cell 6, site 84 (In4)", "r²SCAN": 0.55, "HSE06": 1.27, "DD-PBE0": 1.72, "HISS": 1.82}, {"member": "cell 7, site 113 (In2Ga)", "note": "One of its forms is shallow in r²SCAN.", "r²SCAN": 1.22, "HSE06": 2.03, "DD-PBE0": 2.49, "HISS": 2.7, "HSE06, relaxed": 2.03}, {"member": "cell 7, site 151 (In4)", "r²SCAN": 0.68, "HSE06": 1.45, "DD-PBE0": 1.9, "HISS": 2.05, "HSE06, relaxed": 1.47}, {"member": "cell 8, site 108 (In2Zn)", "note": "Its defect led to a lower form of the cell.", "r²SCAN": 0.73, "HSE06": 1.56, "DD-PBE0": 2.02, "HISS": 2.27, "HSE06, relaxed": 1.58}, {"member": "cell 8, site 148 (InGa2)", "note": "One of its forms is shallow in r²SCAN.", "r²SCAN": 1.41, "HSE06": 2.24, "DD-PBE0": 2.7, "HISS": 2.9, "HSE06, relaxed": 2.27}], "agreement": {"margin": 0.05, "all methods": {"on_each_member's_sign": {"agree": 16, "disagree": 0}, "on_each_pair's_order": {"agree": 105, "disagree": 1, "too_close_to_tell": 14}}, "HSE06 against r²SCAN": {"on_each_member's_sign": {"agree": 16, "disagree": 0}, "on_each_pair's_order": {"agree": 107, "disagree": 0, "too_close_to_tell": 13}, "mean_difference": 0.772, "mean_absolute_difference_as_percent_of_the_mean_size": 81.1, "mean_absolute_difference_in_changes_between_members_as_percent_of_their_mean_size": 17.9}, "DD-PBE0 against r²SCAN": {"on_each_member's_sign": {"agree": 16, "disagree": 0}, "on_each_pair's_order": {"agree": 107, "disagree": 0, "too_close_to_tell": 13}, "mean_difference": 1.23, "mean_absolute_difference_as_percent_of_the_mean_size": 128.9, "mean_absolute_difference_in_changes_between_members_as_percent_of_their_mean_size": 19.4}, "HISS against r²SCAN": {"on_each_member's_sign": {"agree": 16, "disagree": 0}, "on_each_pair's_order": {"agree": 105, "disagree": 1, "too_close_to_tell": 14}, "mean_difference": 1.4, "mean_absolute_difference_as_percent_of_the_mean_size": 147.1, "mean_absolute_difference_in_changes_between_members_as_percent_of_their_mean_size": 36.2}, "HSE06, relaxed against r²SCAN": {"on_each_member's_sign": {"agree": 15, "disagree": 0}, "on_each_pair's_order": {"agree": 91, "disagree": 0, "too_close_to_tell": 14}, "mean_difference": 0.815, "mean_absolute_difference_as_percent_of_the_mean_size": 83.3, "mean_absolute_difference_in_changes_between_members_as_percent_of_their_mean_size": 18.3}}}, {"quantity": "the correlation energy U, which is the second electron's level less the first's, in eV", "methods_and_checks": ["Plane-wave PAW DFT in our DFT code, in periodic amorphous cells of about 72 metal atoms that a learned potential quenched and r²SCAN relaxed. r²SCAN found the structures, and the hybrids are single points there. DD-PBE0 has 1/ε∞ of exact exchange, and HISS is a double range-separated hybrid. Each site is an O that was chosen at random, apart from its cell's others. \"HSE06, relaxed\" is no single point, but has each structure converged again in HSE06. At each charge DFT relaxed starting structures about the site. Where a first round of those gave a form of the wanted sort, with an even number of electrons, a learned potential proposed more. The lowest form of that sort was taken, which needn't be the lowest in the cell. Where hops were searched, it then settled, step by step, into any lower minimum that it reaches with its charge kept, either over less than 0.2 eV or, if that minimum is no hop away, by a way no higher than its lowest hop. The film wasn't annealed about it. At −1 it's the ion N³⁻ at the chosen O's site, or within 2.5 Å of it. At 0 that N has one hole, and at +1 it's bonded to a neighbouring O, wherever the two then lie. A lone N with two holes, or one that is bonded to several O, wasn't searched. A single hole counts as trapped if two atoms have at least 0.45 of its spin in r²SCAN, by Hirshfeld's moments. r²SCAN tends to spread a hole, and to distort the film too little about it. It may find none where a hybrid would, and the hybrids' single points may bind one too weakly. That, or a missed form, would make the correlation energy U too low. A formation energy has the Fermi level at the same method's conduction edge, counts N from ½N₂ and O from ½O₂ at rest, and has Kumagai and Oba's correction for a charge's images. A level (q/q′) is the Fermi level at which those charges' lowest forms tie. Unless they say otherwise, levels are counted from the same method's conduction edge in the perfect cell, with its atoms at rest, so a positive one is in the band. The valence edge is that cell's highest filled level, and a level under it means that the holes would rather be in the band. Two charges' forms may lie at different places, and what is calculated from both then includes the energy of that move. A site that has no such form, as one that traps nothing, has no value. At 30 sites of ten such defects in three compositions, r²SCAN's search was repeated with up to twice the starts and other random shakes. Of their 55 forms, 51 kept their energy within 0.05 eV. The other four differed by 0.3 to 0.5 eV (20 to 35% of r²SCAN's mean gap), two each way, so a search can miss a lower form. In cells four times as large, relaxed again in r²SCAN at the lower cutoff and with no new search, 55 formation energies moved by 0.13 eV, and 39 levels by 0.12 (root mean squares; both about 9% of that gap). Those of charged added O, of two holes and of two trapped electrons moved by up to 0.5. At the same structures, 16 r²SCAN levels differed in VASP by 0.04 eV, and 47 formation energies by 0.08 (root mean squares; 3 and 6% of that gap). From each method's conduction edge, 27 two-electron levels of added O, and of N, F or Cl in an O's place, lay on average 0.60 eV higher in r²SCAN than in the RPA with G₀W₀'s edge, and 0.42 higher in HSE06 (20 and 14% of G₀W₀'s gap). DD-PBE0's and HISS's differed from the RPA's by 2 and 4% of it (root mean squares). No energy or level of this defect in an amorphous film was compared with a measurement, so those and their trends with composition are unchecked. In crystals, the enthalpies of making Zn₃N₂, GaN and InN from their metals' oxides and N₂, with O₂ given off, were compared with measured ones, at 298 K and with r²SCAN's harmonic modes. HSE06's were 8% too low (0.39 eV for each N; a root mean square), which misses our bar of 0.2 eV, DD-PBE0's 8%, r²SCAN's 6% and HISS's 3%. HSE06's changes between metals were off by 22% of the measured changes, within our bar of 50%. In crystalline ZnO, the (0/−1) level's depth under the conduction edge was compared with a measured optical threshold. HSE06's was 45% too shallow (0.95 eV), which misses our bar of 0.3 eV, r²SCAN's 72%, DD-PBE0's 30% and HISS's 27%, though a threshold can overstate a level's depth. There HSE06 puts most of the neutral form's hole on N, as is observed. The level's change between oxides is unchecked. HSE06's gap of amorphous InGaZnO₄ is 21% under measured ones, and DD-PBE0's and HISS's are 8 to 9% over."], "members": [{"member": "cell 1, site 124 (In3)", "r²SCAN": 0.28, "HSE06": 0.1, "DD-PBE0": 0.14, "HISS": 0.42, "HSE06, relaxed": 0.11}, {"member": "cell 1, site 95 (In2Zn)", "note": "Its charges' forms lie up to 3.1 Å apart.", "r²SCAN": 0.14, "HSE06": -0.17, "DD-PBE0": -0.15, "HISS": -0.01, "HSE06, relaxed": -0.19}, {"member": "cell 2, site 106 (In3)", "r²SCAN": 0.18, "HSE06": -0.18, "DD-PBE0": -0.14, "HISS": 0.1, "HSE06, relaxed": -0.15}, {"member": "cell 2, site 159 (In2Zn2)", "r²SCAN": 0.13, "HSE06": -0.26, "DD-PBE0": -0.25, "HISS": -0.1, "HSE06, relaxed": -0.28}, {"member": "cell 3, site 118 (InZn2)", "note": "One of its forms is shallow in r²SCAN.", "r²SCAN": 1.09, "HSE06": 0.99, "DD-PBE0": 1.04, "HISS": 1.55}, {"member": "cell 3, site 136 (In3Ga)", "r²SCAN": 0.25, "HSE06": -0.12, "DD-PBE0": -0.11, "HISS": 0.08, "HSE06, relaxed": -0.14}, {"member": "cell 4, site 144 (InZn3)", "note": "One of its forms is shallow in r²SCAN.", "r²SCAN": 0.58, "HSE06": 0.38, "DD-PBE0": 0.42, "HISS": 0.73, "HSE06, relaxed": 0.37}, {"member": "cell 4, site 160 (In3Ga)", "note": "Its charges' forms lie up to 2.2 Å apart.", "r²SCAN": 0.17, "HSE06": -0.21, "DD-PBE0": -0.2, "HISS": -0.06, "HSE06, relaxed": -0.23}, {"member": "cell 5, site 107 (In3Zn)", "r²SCAN": -0.25, "HSE06": -0.64, "DD-PBE0": -0.63, "HISS": -0.47, "HSE06, relaxed": -0.65}, {"member": "cell 5, site 126 (In3)", "note": "Its charges' forms lie up to 2.1 Å apart.", "r²SCAN": 0.86, "HSE06": 0.68, "DD-PBE0": 0.72, "HISS": 1.13, "HSE06, relaxed": 0.66}, {"member": "cell 6, site 71 (In2GaZn)", "r²SCAN": -0.19, "HSE06": -0.52, "DD-PBE0": -0.5, "HISS": -0.36, "HSE06, relaxed": -0.52}, {"member": "cell 6, site 84 (In4)", "r²SCAN": 0.46, "HSE06": 0.16, "DD-PBE0": 0.19, "HISS": 0.38}, {"member": "cell 7, site 113 (In2Ga)", "note": "One of its forms is shallow in r²SCAN.", "r²SCAN": 0.6, "HSE06": 0.48, "DD-PBE0": 0.52, "HISS": 0.93, "HSE06, relaxed": 0.43}, {"member": "cell 7, site 151 (In4)", "r²SCAN": -0.38, "HSE06": -0.77, "DD-PBE0": -0.76, "HISS": -0.73, "HSE06, relaxed": -0.8}, {"member": "cell 8, site 108 (In2Zn)", "note": "Its defect led to a lower form of the cell.", "r²SCAN": -0.14, "HSE06": -0.29, "DD-PBE0": -0.24, "HISS": 0.21, "HSE06, relaxed": -0.29}, {"member": "cell 8, site 148 (InGa2)", "note": "One of its forms is shallow in r²SCAN.", "r²SCAN": 0.41, "HSE06": 0.2, "DD-PBE0": 0.23, "HISS": 0.49, "HSE06, relaxed": 0.19}], "agreement": {"margin": 0.05, "all methods": {"on_each_member's_sign": {"agree": 10, "disagree": 6}, "on_each_pair's_order": {"agree": 102, "disagree": 5, "too_close_to_tell": 13}}, "HSE06 against r²SCAN": {"on_each_member's_sign": {"agree": 11, "disagree": 5}, "on_each_pair's_order": {"agree": 108, "disagree": 0, "too_close_to_tell": 12}, "mean_difference": -0.273, "mean_absolute_difference_as_percent_of_the_mean_size": 71.4, "mean_absolute_difference_in_changes_between_members_as_percent_of_their_mean_size": 26.6}, "DD-PBE0 against r²SCAN": {"on_each_member's_sign": {"agree": 11, "disagree": 5}, "on_each_pair's_order": {"agree": 105, "disagree": 0, "too_close_to_tell": 15}, "mean_difference": -0.244, "mean_absolute_difference_as_percent_of_the_mean_size": 64.0, "mean_absolute_difference_in_changes_between_members_as_percent_of_their_mean_size": 30.1}, "HISS against r²SCAN": {"on_each_member's_sign": {"agree": 12, "disagree": 3, "too_close_to_tell": 1}, "on_each_pair's_order": {"agree": 103, "disagree": 5, "too_close_to_tell": 12}, "mean_difference": 0.00625, "mean_absolute_difference_as_percent_of_the_mean_size": 56.6, "mean_absolute_difference_in_changes_between_members_as_percent_of_their_mean_size": 62.4}, "HSE06, relaxed against r²SCAN": {"on_each_member's_sign": {"agree": 9, "disagree": 5}, "on_each_pair's_order": {"agree": 79, "disagree": 0, "too_close_to_tell": 12}, "mean_difference": -0.295, "mean_absolute_difference_as_percent_of_the_mean_size": 90.6, "mean_absolute_difference_in_changes_between_members_as_percent_of_their_mean_size": 29.1}}}, {"quantity": "the formation energy at charge +1, in eV", "methods_and_checks": ["Plane-wave PAW DFT in our DFT code, in periodic amorphous cells of about 72 metal atoms that a learned potential quenched and r²SCAN relaxed. r²SCAN found the structures, and the hybrids are single points there. DD-PBE0 has 1/ε∞ of exact exchange, and HISS is a double range-separated hybrid. Each site is an O that was chosen at random, apart from its cell's others. \"HSE06, relaxed\" is no single point, but has each structure converged again in HSE06. At each charge DFT relaxed starting structures about the site. Where a first round of those gave a form of the wanted sort, with an even number of electrons, a learned potential proposed more. The lowest form of that sort was taken, which needn't be the lowest in the cell. Where hops were searched, it then settled, step by step, into any lower minimum that it reaches with its charge kept, either over less than 0.2 eV or, if that minimum is no hop away, by a way no higher than its lowest hop. The film wasn't annealed about it. At −1 it's the ion N³⁻ at the chosen O's site, or within 2.5 Å of it. At 0 that N has one hole, and at +1 it's bonded to a neighbouring O, wherever the two then lie. A lone N with two holes, or one that is bonded to several O, wasn't searched. A single hole counts as trapped if two atoms have at least 0.45 of its spin in r²SCAN, by Hirshfeld's moments. r²SCAN tends to spread a hole, and to distort the film too little about it. It may find none where a hybrid would, and the hybrids' single points may bind one too weakly. That, or a missed form, would make the correlation energy U too low. A formation energy has the Fermi level at the same method's conduction edge, counts N from ½N₂ and O from ½O₂ at rest, and has Kumagai and Oba's correction for a charge's images. A level (q/q′) is the Fermi level at which those charges' lowest forms tie. Unless they say otherwise, levels are counted from the same method's conduction edge in the perfect cell, with its atoms at rest, so a positive one is in the band. The valence edge is that cell's highest filled level, and a level under it means that the holes would rather be in the band. Two charges' forms may lie at different places, and what is calculated from both then includes the energy of that move. A site that has no such form, as one that traps nothing, has no value. At 30 sites of ten such defects in three compositions, r²SCAN's search was repeated with up to twice the starts and other random shakes. Of their 55 forms, 51 kept their energy within 0.05 eV. The other four differed by 0.3 to 0.5 eV (20 to 35% of r²SCAN's mean gap), two each way, so a search can miss a lower form. In cells four times as large, relaxed again in r²SCAN at the lower cutoff and with no new search, 55 formation energies moved by 0.13 eV, and 39 levels by 0.12 (root mean squares; both about 9% of that gap). Those of charged added O, of two holes and of two trapped electrons moved by up to 0.5. At the same structures, 16 r²SCAN levels differed in VASP by 0.04 eV, and 47 formation energies by 0.08 (root mean squares; 3 and 6% of that gap). From each method's conduction edge, 27 two-electron levels of added O, and of N, F or Cl in an O's place, lay on average 0.60 eV higher in r²SCAN than in the RPA with G₀W₀'s edge, and 0.42 higher in HSE06 (20 and 14% of G₀W₀'s gap). DD-PBE0's and HISS's differed from the RPA's by 2 and 4% of it (root mean squares). No energy or level of this defect in an amorphous film was compared with a measurement, so those and their trends with composition are unchecked. In crystals, the enthalpies of making Zn₃N₂, GaN and InN from their metals' oxides and N₂, with O₂ given off, were compared with measured ones, at 298 K and with r²SCAN's harmonic modes. HSE06's were 8% too low (0.39 eV for each N; a root mean square), which misses our bar of 0.2 eV, DD-PBE0's 8%, r²SCAN's 6% and HISS's 3%. HSE06's changes between metals were off by 22% of the measured changes, within our bar of 50%. In crystalline ZnO, the (0/−1) level's depth under the conduction edge was compared with a measured optical threshold. HSE06's was 45% too shallow (0.95 eV), which misses our bar of 0.3 eV, r²SCAN's 72%, DD-PBE0's 30% and HISS's 27%, though a threshold can overstate a level's depth. There HSE06 puts most of the neutral form's hole on N, as is observed. The level's change between oxides is unchecked. HSE06's gap of amorphous InGaZnO₄ is 21% under measured ones, and DD-PBE0's and HISS's are 8 to 9% over."], "members": [{"member": "cell 1, site 124 (In3)", "r²SCAN": 4.71, "HSE06": 4.83, "DD-PBE0": 5.19, "HISS": 5.46, "HSE06, relaxed": 4.86}, {"member": "cell 1, site 95 (In2Zn)", "r²SCAN": 5.02, "HSE06": 5.09, "DD-PBE0": 5.45, "HISS": 5.59, "HSE06, relaxed": 5.11}, {"member": "cell 2, site 106 (In3)", "r²SCAN": 4.86, "HSE06": 4.84, "DD-PBE0": 5.21, "HISS": 5.5, "HSE06, relaxed": 4.9}, {"member": "cell 2, site 159 (In2Zn2)", "r²SCAN": 5.16, "HSE06": 5.26, "DD-PBE0": 5.63, "HISS": 5.91, "HSE06, relaxed": 5.28}, {"member": "cell 3, site 118 (InZn2)", "r²SCAN": 5.15, "HSE06": 5.4, "DD-PBE0": 5.78, "HISS": 6.26}, {"member": "cell 3, site 136 (In3Ga)", "r²SCAN": 5.88, "HSE06": 5.91, "DD-PBE0": 6.27, "HISS": 6.54, "HSE06, relaxed": 5.95}, {"member": "cell 4, site 144 (InZn3)", "r²SCAN": 4.71, "HSE06": 4.78, "DD-PBE0": 5.14, "HISS": 5.37, "HSE06, relaxed": 4.81}, {"member": "cell 4, site 160 (In3Ga)", "r²SCAN": 5.71, "HSE06": 5.7, "DD-PBE0": 6.06, "HISS": 6.27, "HSE06, relaxed": 5.71}, {"member": "cell 5, site 107 (In3Zn)", "r²SCAN": 5.54, "HSE06": 5.63, "DD-PBE0": 6.0, "HISS": 6.32, "HSE06, relaxed": 5.65}, {"member": "cell 5, site 126 (In3)", "r²SCAN": 5.24, "HSE06": 5.29, "DD-PBE0": 5.66, "HISS": 5.95, "HSE06, relaxed": 5.31}, {"member": "cell 6, site 71 (In2GaZn)", "r²SCAN": 4.62, "HSE06": 4.68, "DD-PBE0": 5.04, "HISS": 5.28, "HSE06, relaxed": 4.71}, {"member": "cell 6, site 84 (In4)", "r²SCAN": 5.92, "HSE06": 6.03, "DD-PBE0": 6.4, "HISS": 6.77, "HSE06, relaxed": 6.05}, {"member": "cell 7, site 113 (In2Ga)", "r²SCAN": 5.0, "HSE06": 5.11, "DD-PBE0": 5.47, "HISS": 5.79, "HSE06, relaxed": 5.11}, {"member": "cell 7, site 151 (In4)", "r²SCAN": 4.89, "HSE06": 4.8, "DD-PBE0": 5.15, "HISS": 5.23, "HSE06, relaxed": 4.81}, {"member": "cell 8, site 108 (In2Zn)", "note": "Its defect led to a lower form of the cell.", "r²SCAN": 4.73, "HSE06": 4.86, "DD-PBE0": 5.23, "HISS": 5.59, "HSE06, relaxed": 4.9}, {"member": "cell 8, site 148 (InGa2)", "r²SCAN": 4.15, "HSE06": 4.25, "DD-PBE0": 4.6, "HISS": 4.85, "HSE06, relaxed": 4.27}], "agreement": {"margin": 0.05, "all methods": {"on_each_member's_sign": {"agree": 16, "disagree": 0}, "on_each_pair's_order": {"agree": 102, "disagree": 5, "too_close_to_tell": 13}}, "HSE06 against r²SCAN": {"on_each_member's_sign": {"agree": 16, "disagree": 0}, "on_each_pair's_order": {"agree": 106, "disagree": 2, "too_close_to_tell": 12}, "mean_difference": 0.0731, "mean_absolute_difference_as_percent_of_the_mean_size": 1.7, "mean_absolute_difference_in_changes_between_members_as_percent_of_their_mean_size": 14.8}, "DD-PBE0 against r²SCAN": {"on_each_member's_sign": {"agree": 16, "disagree": 0}, "on_each_pair's_order": {"agree": 106, "disagree": 2, "too_close_to_tell": 12}, "mean_difference": 0.437, "mean_absolute_difference_as_percent_of_the_mean_size": 8.6, "mean_absolute_difference_in_changes_between_members_as_percent_of_their_mean_size": 15.5}, "HISS against r²SCAN": {"on_each_member's_sign": {"agree": 16, "disagree": 0}, "on_each_pair's_order": {"agree": 102, "disagree": 5, "too_close_to_tell": 13}, "mean_difference": 0.712, "mean_absolute_difference_as_percent_of_the_mean_size": 14.0, "mean_absolute_difference_in_changes_between_members_as_percent_of_their_mean_size": 31.9}, "HSE06, relaxed against r²SCAN": {"on_each_member's_sign": {"agree": 15, "disagree": 0}, "on_each_pair's_order": {"agree": 93, "disagree": 1, "too_close_to_tell": 11}, "mean_difference": 0.086, "mean_absolute_difference_as_percent_of_the_mean_size": 1.9, "mean_absolute_difference_in_changes_between_members_as_percent_of_their_mean_size": 11.5}}}, {"quantity": "the formation energy at charge 0, in eV", "methods_and_checks": ["Plane-wave PAW DFT in our DFT code, in periodic amorphous cells of about 72 metal atoms that a learned potential quenched and r²SCAN relaxed. r²SCAN found the structures, and the hybrids are single points there. DD-PBE0 has 1/ε∞ of exact exchange, and HISS is a double range-separated hybrid. Each site is an O that was chosen at random, apart from its cell's others. \"HSE06, relaxed\" is no single point, but has each structure converged again in HSE06. At each charge DFT relaxed starting structures about the site. Where a first round of those gave a form of the wanted sort, with an even number of electrons, a learned potential proposed more. The lowest form of that sort was taken, which needn't be the lowest in the cell. Where hops were searched, it then settled, step by step, into any lower minimum that it reaches with its charge kept, either over less than 0.2 eV or, if that minimum is no hop away, by a way no higher than its lowest hop. The film wasn't annealed about it. At −1 it's the ion N³⁻ at the chosen O's site, or within 2.5 Å of it. At 0 that N has one hole, and at +1 it's bonded to a neighbouring O, wherever the two then lie. A lone N with two holes, or one that is bonded to several O, wasn't searched. A single hole counts as trapped if two atoms have at least 0.45 of its spin in r²SCAN, by Hirshfeld's moments. r²SCAN tends to spread a hole, and to distort the film too little about it. It may find none where a hybrid would, and the hybrids' single points may bind one too weakly. That, or a missed form, would make the correlation energy U too low. A formation energy has the Fermi level at the same method's conduction edge, counts N from ½N₂ and O from ½O₂ at rest, and has Kumagai and Oba's correction for a charge's images. A level (q/q′) is the Fermi level at which those charges' lowest forms tie. Unless they say otherwise, levels are counted from the same method's conduction edge in the perfect cell, with its atoms at rest, so a positive one is in the band. The valence edge is that cell's highest filled level, and a level under it means that the holes would rather be in the band. Two charges' forms may lie at different places, and what is calculated from both then includes the energy of that move. A site that has no such form, as one that traps nothing, has no value. At 30 sites of ten such defects in three compositions, r²SCAN's search was repeated with up to twice the starts and other random shakes. Of their 55 forms, 51 kept their energy within 0.05 eV. The other four differed by 0.3 to 0.5 eV (20 to 35% of r²SCAN's mean gap), two each way, so a search can miss a lower form. In cells four times as large, relaxed again in r²SCAN at the lower cutoff and with no new search, 55 formation energies moved by 0.13 eV, and 39 levels by 0.12 (root mean squares; both about 9% of that gap). Those of charged added O, of two holes and of two trapped electrons moved by up to 0.5. At the same structures, 16 r²SCAN levels differed in VASP by 0.04 eV, and 47 formation energies by 0.08 (root mean squares; 3 and 6% of that gap). From each method's conduction edge, 27 two-electron levels of added O, and of N, F or Cl in an O's place, lay on average 0.60 eV higher in r²SCAN than in the RPA with G₀W₀'s edge, and 0.42 higher in HSE06 (20 and 14% of G₀W₀'s gap). DD-PBE0's and HISS's differed from the RPA's by 2 and 4% of it (root mean squares). No energy or level of this defect in an amorphous film was compared with a measurement, so those and their trends with composition are unchecked. In crystals, the enthalpies of making Zn₃N₂, GaN and InN from their metals' oxides and N₂, with O₂ given off, were compared with measured ones, at 298 K and with r²SCAN's harmonic modes. HSE06's were 8% too low (0.39 eV for each N; a root mean square), which misses our bar of 0.2 eV, DD-PBE0's 8%, r²SCAN's 6% and HISS's 3%. HSE06's changes between metals were off by 22% of the measured changes, within our bar of 50%. In crystalline ZnO, the (0/−1) level's depth under the conduction edge was compared with a measured optical threshold. HSE06's was 45% too shallow (0.95 eV), which misses our bar of 0.3 eV, r²SCAN's 72%, DD-PBE0's 30% and HISS's 27%, though a threshold can overstate a level's depth. There HSE06 puts most of the neutral form's hole on N, as is observed. The level's change between oxides is unchecked. HSE06's gap of amorphous InGaZnO₄ is 21% under measured ones, and DD-PBE0's and HISS's are 8 to 9% over."], "members": [{"member": "cell 1, site 124 (In3)", "r²SCAN": 4.24, "HSE06": 4.26, "DD-PBE0": 4.26, "HISS": 4.31, "HSE06, relaxed": 4.26}, {"member": "cell 1, site 95 (In2Zn)", "r²SCAN": 4.67, "HSE06": 4.7, "DD-PBE0": 4.71, "HISS": 4.76, "HSE06, relaxed": 4.7}, {"member": "cell 2, site 106 (In3)", "r²SCAN": 4.74, "HSE06": 4.76, "DD-PBE0": 4.76, "HISS": 4.85, "HSE06, relaxed": 4.75}, {"member": "cell 2, site 159 (In2Zn2)", "r²SCAN": 4.7, "HSE06": 4.83, "DD-PBE0": 4.85, "HISS": 4.96, "HSE06, relaxed": 4.83}, {"member": "cell 3, site 118 (InZn2)", "r²SCAN": 4.25, "HSE06": 4.36, "DD-PBE0": 4.36, "HISS": 4.44, "HSE06, relaxed": 4.33}, {"member": "cell 3, site 136 (In3Ga)", "r²SCAN": 4.93, "HSE06": 5.01, "DD-PBE0": 5.02, "HISS": 5.11, "HSE06, relaxed": 5.01}, {"member": "cell 4, site 144 (InZn3)", "note": "Its own metals are InZn2.", "r²SCAN": 4.27, "HSE06": 4.3, "DD-PBE0": 4.3, "HISS": 4.32, "HSE06, relaxed": 4.3}, {"member": "cell 4, site 160 (In3Ga)", "r²SCAN": 4.94, "HSE06": 5.02, "DD-PBE0": 5.04, "HISS": 5.17, "HSE06, relaxed": 5.02}, {"member": "cell 5, site 107 (In3Zn)", "r²SCAN": 5.02, "HSE06": 5.13, "DD-PBE0": 5.14, "HISS": 5.27, "HSE06, relaxed": 5.12}, {"member": "cell 5, site 126 (In3)", "r²SCAN": 4.53, "HSE06": 4.56, "DD-PBE0": 4.57, "HISS": 4.64, "HSE06, relaxed": 4.55}, {"member": "cell 6, site 71 (In2GaZn)", "note": "Its own metals are InGaZn.", "r²SCAN": 4.57, "HSE06": 4.65, "DD-PBE0": 4.66, "HISS": 4.76, "HSE06, relaxed": 4.64}, {"member": "cell 6, site 84 (In4)", "note": "Its own metals are In3.", "r²SCAN": 4.79, "HSE06": 4.85, "DD-PBE0": 4.86, "HISS": 4.99}, {"member": "cell 7, site 113 (In2Ga)", "r²SCAN": 4.48, "HSE06": 4.47, "DD-PBE0": 4.47, "HISS": 4.49, "HSE06, relaxed": 4.48}, {"member": "cell 7, site 151 (In4)", "r²SCAN": 4.81, "HSE06": 4.84, "DD-PBE0": 4.85, "HISS": 4.94, "HSE06, relaxed": 4.84}, {"member": "cell 8, site 108 (In2Zn)", "note": "Its defect led to a lower form of the cell.", "r²SCAN": 4.49, "HSE06": 4.55, "DD-PBE0": 4.55, "HISS": 4.62, "HSE06, relaxed": 4.55}, {"member": "cell 8, site 148 (InGa2)", "r²SCAN": 4.2, "HSE06": 4.29, "DD-PBE0": 4.29, "HISS": 4.37, "HSE06, relaxed": 4.29}], "agreement": {"margin": 0.05, "all methods": {"on_each_member's_sign": {"agree": 16, "disagree": 0}, "on_each_pair's_order": {"agree": 100, "disagree": 0, "too_close_to_tell": 20}}, "HSE06 against r²SCAN": {"on_each_member's_sign": {"agree": 16, "disagree": 0}, "on_each_pair's_order": {"agree": 102, "disagree": 0, "too_close_to_tell": 18}, "mean_difference": 0.0594, "mean_absolute_difference_as_percent_of_the_mean_size": 1.3, "mean_absolute_difference_in_changes_between_members_as_percent_of_their_mean_size": 14.7}, "DD-PBE0 against r²SCAN": {"on_each_member's_sign": {"agree": 16, "disagree": 0}, "on_each_pair's_order": {"agree": 101, "disagree": 0, "too_close_to_tell": 19}, "mean_difference": 0.0662, "mean_absolute_difference_as_percent_of_the_mean_size": 1.5, "mean_absolute_difference_in_changes_between_members_as_percent_of_their_mean_size": 16.1}, "HISS against r²SCAN": {"on_each_member's_sign": {"agree": 16, "disagree": 0}, "on_each_pair's_order": {"agree": 101, "disagree": 0, "too_close_to_tell": 19}, "mean_difference": 0.148, "mean_absolute_difference_as_percent_of_the_mean_size": 3.2, "mean_absolute_difference_in_changes_between_members_as_percent_of_their_mean_size": 27.1}, "HSE06, relaxed against r²SCAN": {"on_each_member's_sign": {"agree": 15, "disagree": 0}, "on_each_pair's_order": {"agree": 90, "disagree": 0, "too_close_to_tell": 15}, "mean_difference": 0.0553, "mean_absolute_difference_as_percent_of_the_mean_size": 1.2, "mean_absolute_difference_in_changes_between_members_as_percent_of_their_mean_size": 13.8}}}, {"quantity": "the formation energy at charge −1, in eV", "methods_and_checks": ["Plane-wave PAW DFT in our DFT code, in periodic amorphous cells of about 72 metal atoms that a learned potential quenched and r²SCAN relaxed. r²SCAN found the structures, and the hybrids are single points there. DD-PBE0 has 1/ε∞ of exact exchange, and HISS is a double range-separated hybrid. Each site is an O that was chosen at random, apart from its cell's others. \"HSE06, relaxed\" is no single point, but has each structure converged again in HSE06. At each charge DFT relaxed starting structures about the site. Where a first round of those gave a form of the wanted sort, with an even number of electrons, a learned potential proposed more. The lowest form of that sort was taken, which needn't be the lowest in the cell. Where hops were searched, it then settled, step by step, into any lower minimum that it reaches with its charge kept, either over less than 0.2 eV or, if that minimum is no hop away, by a way no higher than its lowest hop. The film wasn't annealed about it. At −1 it's the ion N³⁻ at the chosen O's site, or within 2.5 Å of it. At 0 that N has one hole, and at +1 it's bonded to a neighbouring O, wherever the two then lie. A lone N with two holes, or one that is bonded to several O, wasn't searched. A single hole counts as trapped if two atoms have at least 0.45 of its spin in r²SCAN, by Hirshfeld's moments. r²SCAN tends to spread a hole, and to distort the film too little about it. It may find none where a hybrid would, and the hybrids' single points may bind one too weakly. That, or a missed form, would make the correlation energy U too low. A formation energy has the Fermi level at the same method's conduction edge, counts N from ½N₂ and O from ½O₂ at rest, and has Kumagai and Oba's correction for a charge's images. A level (q/q′) is the Fermi level at which those charges' lowest forms tie. Unless they say otherwise, levels are counted from the same method's conduction edge in the perfect cell, with its atoms at rest, so a positive one is in the band. The valence edge is that cell's highest filled level, and a level under it means that the holes would rather be in the band. Two charges' forms may lie at different places, and what is calculated from both then includes the energy of that move. A site that has no such form, as one that traps nothing, has no value. At 30 sites of ten such defects in three compositions, r²SCAN's search was repeated with up to twice the starts and other random shakes. Of their 55 forms, 51 kept their energy within 0.05 eV. The other four differed by 0.3 to 0.5 eV (20 to 35% of r²SCAN's mean gap), two each way, so a search can miss a lower form. In cells four times as large, relaxed again in r²SCAN at the lower cutoff and with no new search, 55 formation energies moved by 0.13 eV, and 39 levels by 0.12 (root mean squares; both about 9% of that gap). Those of charged added O, of two holes and of two trapped electrons moved by up to 0.5. At the same structures, 16 r²SCAN levels differed in VASP by 0.04 eV, and 47 formation energies by 0.08 (root mean squares; 3 and 6% of that gap). From each method's conduction edge, 27 two-electron levels of added O, and of N, F or Cl in an O's place, lay on average 0.60 eV higher in r²SCAN than in the RPA with G₀W₀'s edge, and 0.42 higher in HSE06 (20 and 14% of G₀W₀'s gap). DD-PBE0's and HISS's differed from the RPA's by 2 and 4% of it (root mean squares). No energy or level of this defect in an amorphous film was compared with a measurement, so those and their trends with composition are unchecked. In crystals, the enthalpies of making Zn₃N₂, GaN and InN from their metals' oxides and N₂, with O₂ given off, were compared with measured ones, at 298 K and with r²SCAN's harmonic modes. HSE06's were 8% too low (0.39 eV for each N; a root mean square), which misses our bar of 0.2 eV, DD-PBE0's 8%, r²SCAN's 6% and HISS's 3%. HSE06's changes between metals were off by 22% of the measured changes, within our bar of 50%. In crystalline ZnO, the (0/−1) level's depth under the conduction edge was compared with a measured optical threshold. HSE06's was 45% too shallow (0.95 eV), which misses our bar of 0.3 eV, r²SCAN's 72%, DD-PBE0's 30% and HISS's 27%, though a threshold can overstate a level's depth. There HSE06 puts most of the neutral form's hole on N, as is observed. The level's change between oxides is unchecked. HSE06's gap of amorphous InGaZnO₄ is 21% under measured ones, and DD-PBE0's and HISS's are 8 to 9% over."], "members": [{"member": "cell 1, site 124 (In3)", "note": "Its own metals are In3Zn.", "r²SCAN": 4.05, "HSE06": 3.8, "DD-PBE0": 3.47, "HISS": 3.58, "HSE06, relaxed": 3.77}, {"member": "cell 1, site 95 (In2Zn)", "note": "Its own metals are In3Zn.", "r²SCAN": 4.46, "HSE06": 4.15, "DD-PBE0": 3.82, "HISS": 3.91, "HSE06, relaxed": 4.1}, {"member": "cell 2, site 106 (In3)", "note": "Its own metals are In4.", "r²SCAN": 4.79, "HSE06": 4.5, "DD-PBE0": 4.18, "HISS": 4.3, "HSE06, relaxed": 4.45}, {"member": "cell 2, site 159 (In2Zn2)", "r²SCAN": 4.38, "HSE06": 4.14, "DD-PBE0": 3.82, "HISS": 3.92, "HSE06, relaxed": 4.1}, {"member": "cell 3, site 118 (InZn2)", "note": "Its own metals are InZn3. One of its forms is shallow in r²SCAN.", "r²SCAN": 4.45, "HSE06": 4.3, "DD-PBE0": 3.99, "HISS": 4.17, "HSE06, relaxed": 4.24}, {"member": "cell 3, site 136 (In3Ga)", "r²SCAN": 4.23, "HSE06": 3.98, "DD-PBE0": 3.66, "HISS": 3.75, "HSE06, relaxed": 3.92}, {"member": "cell 4, site 144 (InZn3)", "note": "One of its forms is shallow in r²SCAN.", "r²SCAN": 4.41, "HSE06": 4.21, "DD-PBE0": 3.89, "HISS": 4.0, "HSE06, relaxed": 4.16}, {"member": "cell 4, site 160 (In3Ga)", "note": "Its own metals are In4Ga.", "r²SCAN": 4.34, "HSE06": 4.14, "DD-PBE0": 3.82, "HISS": 4.01, "HSE06, relaxed": 4.09}, {"member": "cell 5, site 107 (In3Zn)", "r²SCAN": 4.25, "HSE06": 3.98, "DD-PBE0": 3.65, "HISS": 3.76, "HSE06, relaxed": 3.94}, {"member": "cell 5, site 126 (In3)", "note": "Its own metals are In3Ga.", "r²SCAN": 4.69, "HSE06": 4.5, "DD-PBE0": 4.19, "HISS": 4.46, "HSE06, relaxed": 4.47}, {"member": "cell 6, site 71 (In2GaZn)", "r²SCAN": 4.34, "HSE06": 4.09, "DD-PBE0": 3.76, "HISS": 3.88, "HSE06, relaxed": 4.05}, {"member": "cell 6, site 84 (In4)", "r²SCAN": 4.11, "HSE06": 3.83, "DD-PBE0": 3.5, "HISS": 3.59, "HSE06, relaxed": 3.77}, {"member": "cell 7, site 113 (In2Ga)", "note": "One of its forms is shallow in r²SCAN.", "r²SCAN": 4.56, "HSE06": 4.32, "DD-PBE0": 4.0, "HISS": 4.12, "HSE06, relaxed": 4.28}, {"member": "cell 7, site 151 (In4)", "note": "Its own metals are In5.", "r²SCAN": 4.36, "HSE06": 4.1, "DD-PBE0": 3.78, "HISS": 3.91, "HSE06, relaxed": 4.07}, {"member": "cell 8, site 108 (In2Zn)", "note": "Its own metals are In3Zn. Its defect led to a lower form of the cell.", "r²SCAN": 4.11, "HSE06": 3.96, "DD-PBE0": 3.64, "HISS": 3.86, "HSE06, relaxed": 3.9}, {"member": "cell 8, site 148 (InGa2)", "note": "One of its forms is shallow in r²SCAN.", "r²SCAN": 4.67, "HSE06": 4.53, "DD-PBE0": 4.2, "HISS": 4.38, "HSE06, relaxed": 4.49}], "agreement": {"margin": 0.05, "all methods": {"on_each_member's_sign": {"agree": 16, "disagree": 0}, "on_each_pair's_order": {"agree": 92, "disagree": 5, "too_close_to_tell": 23}}, "HSE06 against r²SCAN": {"on_each_member's_sign": {"agree": 16, "disagree": 0}, "on_each_pair's_order": {"agree": 97, "disagree": 0, "too_close_to_tell": 23}, "mean_difference": -0.229, "mean_absolute_difference_as_percent_of_the_mean_size": 5.2, "mean_absolute_difference_in_changes_between_members_as_percent_of_their_mean_size": 24.1}, "DD-PBE0 against r²SCAN": {"on_each_member's_sign": {"agree": 16, "disagree": 0}, "on_each_pair's_order": {"agree": 97, "disagree": 0, "too_close_to_tell": 23}, "mean_difference": -0.552, "mean_absolute_difference_as_percent_of_the_mean_size": 12.6, "mean_absolute_difference_in_changes_between_members_as_percent_of_their_mean_size": 25.8}, "HISS against r²SCAN": {"on_each_member's_sign": {"agree": 16, "disagree": 0}, "on_each_pair's_order": {"agree": 92, "disagree": 5, "too_close_to_tell": 23}, "mean_difference": -0.413, "mean_absolute_difference_as_percent_of_the_mean_size": 9.4, "mean_absolute_difference_in_changes_between_members_as_percent_of_their_mean_size": 46.1}, "HSE06, relaxed against r²SCAN": {"on_each_member's_sign": {"agree": 16, "disagree": 0}, "on_each_pair's_order": {"agree": 96, "disagree": 0, "too_close_to_tell": 24}, "mean_difference": -0.275, "mean_absolute_difference_as_percent_of_the_mean_size": 6.3, "mean_absolute_difference_in_changes_between_members_as_percent_of_their_mean_size": 24.3}}}, {"quantity": "the energy of filling the same site's vacancy from ½N₂, from charge 0 to −1, with electrons at the conduction edge, in eV", "methods_and_checks": ["Plane-wave PAW DFT in our DFT code, in periodic amorphous cells of about 72 metal atoms that a learned potential quenched and r²SCAN relaxed. r²SCAN found the structures, and the hybrids are single points there. DD-PBE0 has 1/ε∞ of exact exchange, and HISS is a double range-separated hybrid. Each site is an O that was chosen at random, apart from its cell's others. \"HSE06, relaxed\" is no single point, but has each structure converged again in HSE06. At each charge DFT relaxed starting structures about the site. Where a first round of those gave a form of the wanted sort, with an even number of electrons, a learned potential proposed more. The lowest form of that sort was taken, which needn't be the lowest in the cell. Where hops were searched, it then settled, step by step, into any lower minimum that it reaches with its charge kept, either over less than 0.2 eV or, if that minimum is no hop away, by a way no higher than its lowest hop. The film wasn't annealed about it. At −1 it's the ion N³⁻ at the chosen O's site, or within 2.5 Å of it. At 0 that N has one hole, and at +1 it's bonded to a neighbouring O, wherever the two then lie. A lone N with two holes, or one that is bonded to several O, wasn't searched. A single hole counts as trapped if two atoms have at least 0.45 of its spin in r²SCAN, by Hirshfeld's moments. r²SCAN tends to spread a hole, and to distort the film too little about it. It may find none where a hybrid would, and the hybrids' single points may bind one too weakly. That, or a missed form, would make the correlation energy U too low. A formation energy has the Fermi level at the same method's conduction edge, counts N from ½N₂ and O from ½O₂ at rest, and has Kumagai and Oba's correction for a charge's images. A level (q/q′) is the Fermi level at which those charges' lowest forms tie. Unless they say otherwise, levels are counted from the same method's conduction edge in the perfect cell, with its atoms at rest, so a positive one is in the band. The valence edge is that cell's highest filled level, and a level under it means that the holes would rather be in the band. Two charges' forms may lie at different places, and what is calculated from both then includes the energy of that move. A site that has no such form, as one that traps nothing, has no value. At 30 sites of ten such defects in three compositions, r²SCAN's search was repeated with up to twice the starts and other random shakes. Of their 55 forms, 51 kept their energy within 0.05 eV. The other four differed by 0.3 to 0.5 eV (20 to 35% of r²SCAN's mean gap), two each way, so a search can miss a lower form. In cells four times as large, relaxed again in r²SCAN at the lower cutoff and with no new search, 55 formation energies moved by 0.13 eV, and 39 levels by 0.12 (root mean squares; both about 9% of that gap). Those of charged added O, of two holes and of two trapped electrons moved by up to 0.5. At the same structures, 16 r²SCAN levels differed in VASP by 0.04 eV, and 47 formation energies by 0.08 (root mean squares; 3 and 6% of that gap). From each method's conduction edge, 27 two-electron levels of added O, and of N, F or Cl in an O's place, lay on average 0.60 eV higher in r²SCAN than in the RPA with G₀W₀'s edge, and 0.42 higher in HSE06 (20 and 14% of G₀W₀'s gap). DD-PBE0's and HISS's differed from the RPA's by 2 and 4% of it (root mean squares). No energy or level of this defect in an amorphous film was compared with a measurement, so those and their trends with composition are unchecked. In crystals, the enthalpies of making Zn₃N₂, GaN and InN from their metals' oxides and N₂, with O₂ given off, were compared with measured ones, at 298 K and with r²SCAN's harmonic modes. HSE06's were 8% too low (0.39 eV for each N; a root mean square), which misses our bar of 0.2 eV, DD-PBE0's 8%, r²SCAN's 6% and HISS's 3%. HSE06's changes between metals were off by 22% of the measured changes, within our bar of 50%. In crystalline ZnO, the (0/−1) level's depth under the conduction edge was compared with a measured optical threshold. HSE06's was 45% too shallow (0.95 eV), which misses our bar of 0.3 eV, r²SCAN's 72%, DD-PBE0's 30% and HISS's 27%, though a threshold can overstate a level's depth. There HSE06 puts most of the neutral form's hole on N, as is observed. The level's change between oxides is unchecked. HSE06's gap of amorphous InGaZnO₄ is 21% under measured ones, and DD-PBE0's and HISS's are 8 to 9% over."], "members": [{"member": "cell 1, site 124 (In3)", "r²SCAN": 1.22, "HSE06": 1.28, "DD-PBE0": 0.93, "HISS": 0.78, "HSE06, relaxed": 1.25}, {"member": "cell 1, site 95 (In2Zn)", "note": "The bare vacancy is shallow in r²SCAN.", "r²SCAN": 1.61, "HSE06": 1.47, "DD-PBE0": 1.09, "HISS": 0.74, "HSE06, relaxed": 1.44}, {"member": "cell 2, site 106 (In3)", "r²SCAN": 1.58, "HSE06": 1.55, "DD-PBE0": 1.19, "HISS": 0.92, "HSE06, relaxed": 1.51}, {"member": "cell 2, site 159 (In2Zn2)", "r²SCAN": 0.38, "HSE06": 0.36, "DD-PBE0": -0.01, "HISS": -0.41, "HSE06, relaxed": 0.38}, {"member": "cell 3, site 136 (In3Ga)", "r²SCAN": 0.18, "HSE06": 0.28, "DD-PBE0": -0.07, "HISS": -0.26, "HSE06, relaxed": 0.22}, {"member": "cell 4, site 144 (InZn3)", "r²SCAN": 1.35, "HSE06": 1.31, "DD-PBE0": 0.95, "HISS": 0.59, "HSE06, relaxed": 1.25}, {"member": "cell 4, site 160 (In3Ga)", "note": "The bare vacancy is shallow in r²SCAN.", "r²SCAN": -0.11, "HSE06": -0.09, "DD-PBE0": -0.47, "HISS": -0.82, "HSE06, relaxed": -0.11}, {"member": "cell 5, site 107 (In3Zn)", "note": "The bare vacancy is shallow in r²SCAN.", "r²SCAN": 0.27, "HSE06": 0.12, "DD-PBE0": -0.27, "HISS": -0.7, "HSE06, relaxed": 0.11}, {"member": "cell 6, site 84 (In4)", "r²SCAN": 0.16, "HSE06": 0.13, "DD-PBE0": -0.23, "HISS": -0.58, "HSE06, relaxed": 0.08}, {"member": "cell 7, site 113 (In2Ga)", "r²SCAN": 1.38, "HSE06": 1.53, "DD-PBE0": 1.2, "HISS": 1.27, "HSE06, relaxed": 1.49}, {"member": "cell 7, site 151 (In4)", "note": "The bare vacancy is shallow in r²SCAN.", "r²SCAN": 0.85, "HSE06": 0.88, "DD-PBE0": 0.51, "HISS": 0.22, "HSE06, relaxed": 0.88}, {"member": "cell 8, site 148 (InGa2)", "note": "The bare vacancy is shallow in r²SCAN.", "r²SCAN": 0.92, "HSE06": 0.99, "DD-PBE0": 0.62, "HISS": 0.35, "HSE06, relaxed": 0.97}], "agreement": {"margin": 0.05, "all methods": {"on_each_member's_sign": {"agree": 8, "disagree": 4}, "on_each_pair's_order": {"agree": 56, "disagree": 6, "too_close_to_tell": 4}}, "HSE06 against r²SCAN": {"on_each_member's_sign": {"agree": 12, "disagree": 0}, "on_each_pair's_order": {"agree": 58, "disagree": 2, "too_close_to_tell": 6}, "mean_difference": 0.00167, "mean_absolute_difference_as_percent_of_the_mean_size": 8.4, "mean_absolute_difference_in_changes_between_members_as_percent_of_their_mean_size": 14.3}, "DD-PBE0 against r²SCAN": {"on_each_member's_sign": {"agree": 8, "disagree": 3, "too_close_to_tell": 1}, "on_each_pair's_order": {"agree": 58, "disagree": 2, "too_close_to_tell": 6}, "mean_difference": -0.363, "mean_absolute_difference_as_percent_of_the_mean_size": 43.5, "mean_absolute_difference_in_changes_between_members_as_percent_of_their_mean_size": 16.2}, "HISS against r²SCAN": {"on_each_member's_sign": {"agree": 8, "disagree": 4}, "on_each_pair's_order": {"agree": 56, "disagree": 6, "too_close_to_tell": 4}, "mean_difference": -0.641, "mean_absolute_difference_as_percent_of_the_mean_size": 76.8, "mean_absolute_difference_in_changes_between_members_as_percent_of_their_mean_size": 35.6}, "HSE06, relaxed against r²SCAN": {"on_each_member's_sign": {"agree": 12, "disagree": 0}, "on_each_pair's_order": {"agree": 58, "disagree": 1, "too_close_to_tell": 7}, "mean_difference": -0.0267, "mean_absolute_difference_as_percent_of_the_mean_size": 8.4, "mean_absolute_difference_in_changes_between_members_as_percent_of_their_mean_size": 14.1}}}, {"quantity": "the energy of filling the same site's vacancy from ½N₂, from charge +2 to −1, with electrons at the conduction edge, in eV", "methods_and_checks": ["Plane-wave PAW DFT in our DFT code, in periodic amorphous cells of about 72 metal atoms that a learned potential quenched and r²SCAN relaxed. r²SCAN found the structures, and the hybrids are single points there. DD-PBE0 has 1/ε∞ of exact exchange, and HISS is a double range-separated hybrid. Each site is an O that was chosen at random, apart from its cell's others. \"HSE06, relaxed\" is no single point, but has each structure converged again in HSE06. At each charge DFT relaxed starting structures about the site. Where a first round of those gave a form of the wanted sort, with an even number of electrons, a learned potential proposed more. The lowest form of that sort was taken, which needn't be the lowest in the cell. Where hops were searched, it then settled, step by step, into any lower minimum that it reaches with its charge kept, either over less than 0.2 eV or, if that minimum is no hop away, by a way no higher than its lowest hop. The film wasn't annealed about it. At −1 it's the ion N³⁻ at the chosen O's site, or within 2.5 Å of it. At 0 that N has one hole, and at +1 it's bonded to a neighbouring O, wherever the two then lie. A lone N with two holes, or one that is bonded to several O, wasn't searched. A single hole counts as trapped if two atoms have at least 0.45 of its spin in r²SCAN, by Hirshfeld's moments. r²SCAN tends to spread a hole, and to distort the film too little about it. It may find none where a hybrid would, and the hybrids' single points may bind one too weakly. That, or a missed form, would make the correlation energy U too low. A formation energy has the Fermi level at the same method's conduction edge, counts N from ½N₂ and O from ½O₂ at rest, and has Kumagai and Oba's correction for a charge's images. A level (q/q′) is the Fermi level at which those charges' lowest forms tie. Unless they say otherwise, levels are counted from the same method's conduction edge in the perfect cell, with its atoms at rest, so a positive one is in the band. The valence edge is that cell's highest filled level, and a level under it means that the holes would rather be in the band. Two charges' forms may lie at different places, and what is calculated from both then includes the energy of that move. A site that has no such form, as one that traps nothing, has no value. At 30 sites of ten such defects in three compositions, r²SCAN's search was repeated with up to twice the starts and other random shakes. Of their 55 forms, 51 kept their energy within 0.05 eV. The other four differed by 0.3 to 0.5 eV (20 to 35% of r²SCAN's mean gap), two each way, so a search can miss a lower form. In cells four times as large, relaxed again in r²SCAN at the lower cutoff and with no new search, 55 formation energies moved by 0.13 eV, and 39 levels by 0.12 (root mean squares; both about 9% of that gap). Those of charged added O, of two holes and of two trapped electrons moved by up to 0.5. At the same structures, 16 r²SCAN levels differed in VASP by 0.04 eV, and 47 formation energies by 0.08 (root mean squares; 3 and 6% of that gap). From each method's conduction edge, 27 two-electron levels of added O, and of N, F or Cl in an O's place, lay on average 0.60 eV higher in r²SCAN than in the RPA with G₀W₀'s edge, and 0.42 higher in HSE06 (20 and 14% of G₀W₀'s gap). DD-PBE0's and HISS's differed from the RPA's by 2 and 4% of it (root mean squares). No energy or level of this defect in an amorphous film was compared with a measurement, so those and their trends with composition are unchecked. In crystals, the enthalpies of making Zn₃N₂, GaN and InN from their metals' oxides and N₂, with O₂ given off, were compared with measured ones, at 298 K and with r²SCAN's harmonic modes. HSE06's were 8% too low (0.39 eV for each N; a root mean square), which misses our bar of 0.2 eV, DD-PBE0's 8%, r²SCAN's 6% and HISS's 3%. HSE06's changes between metals were off by 22% of the measured changes, within our bar of 50%. In crystalline ZnO, the (0/−1) level's depth under the conduction edge was compared with a measured optical threshold. HSE06's was 45% too shallow (0.95 eV), which misses our bar of 0.3 eV, r²SCAN's 72%, DD-PBE0's 30% and HISS's 27%, though a threshold can overstate a level's depth. There HSE06 puts most of the neutral form's hole on N, as is observed. The level's change between oxides is unchecked. HSE06's gap of amorphous InGaZnO₄ is 21% under measured ones, and DD-PBE0's and HISS's are 8 to 9% over."], "members": [{"member": "cell 1, site 124 (In3)", "r²SCAN": 0.99, "HSE06": 0.72, "DD-PBE0": -0.29, "HISS": -0.3}, {"member": "cell 2, site 106 (In3)", "r²SCAN": 2.1, "HSE06": 1.77, "DD-PBE0": 0.75, "HISS": 0.56, "HSE06, relaxed": 1.67}, {"member": "cell 2, site 159 (In2Zn2)", "r²SCAN": 1.17, "HSE06": 0.78, "DD-PBE0": -0.25, "HISS": -0.59, "HSE06, relaxed": 0.65}, {"member": "cell 3, site 136 (In3Ga)", "r²SCAN": 0.49, "HSE06": 0.11, "DD-PBE0": -0.94, "HISS": -1.3, "HSE06, relaxed": -0.05}, {"member": "cell 4, site 144 (InZn3)", "r²SCAN": 1.69, "HSE06": 1.4, "DD-PBE0": 0.38, "HISS": 0.22, "HSE06, relaxed": 1.27}, {"member": "cell 4, site 160 (In3Ga)", "r²SCAN": 0.95, "HSE06": 0.66, "DD-PBE0": -0.38, "HISS": -0.6, "HSE06, relaxed": 0.54}, {"member": "cell 5, site 107 (In3Zn)", "r²SCAN": 0.56, "HSE06": 0.07, "DD-PBE0": -0.98, "HISS": -1.32, "HSE06, relaxed": -0.01}, {"member": "cell 5, site 126 (In3)", "r²SCAN": 2.22, "HSE06": 1.93, "DD-PBE0": 0.91, "HISS": 0.89, "HSE06, relaxed": 1.83}, {"member": "cell 6, site 71 (In2GaZn)", "r²SCAN": 2.73, "HSE06": 2.47, "DD-PBE0": 1.45, "HISS": 1.42, "HSE06, relaxed": 2.34}, {"member": "cell 6, site 84 (In4)", "r²SCAN": 1.03, "HSE06": 0.6, "DD-PBE0": -0.44, "HISS": -0.77, "HSE06, relaxed": 0.46}, {"member": "cell 7, site 113 (In2Ga)", "r²SCAN": 1.64, "HSE06": 1.39, "DD-PBE0": 0.38, "HISS": 0.31, "HSE06, relaxed": 1.31}, {"member": "cell 7, site 151 (In4)", "r²SCAN": 2.08, "HSE06": 1.83, "DD-PBE0": 0.82, "HISS": 0.73}, {"member": "cell 8, site 148 (InGa2)", "r²SCAN": 3.55, "HSE06": 3.39, "DD-PBE0": 2.38, "HISS": 2.4, "HSE06, relaxed": 3.3}], "agreement": {"margin": 0.05, "all methods": {"on_each_member's_sign": {"agree": 7, "disagree": 6}, "on_each_pair's_order": {"agree": 70, "disagree": 2, "too_close_to_tell": 6}}, "HSE06 against r²SCAN": {"on_each_member's_sign": {"agree": 13, "disagree": 0}, "on_each_pair's_order": {"agree": 72, "disagree": 1, "too_close_to_tell": 5}, "mean_difference": -0.314, "mean_absolute_difference_as_percent_of_the_mean_size": 19.2, "mean_absolute_difference_in_changes_between_members_as_percent_of_their_mean_size": 9.7}, "DD-PBE0 against r²SCAN": {"on_each_member's_sign": {"agree": 7, "disagree": 6}, "on_each_pair's_order": {"agree": 71, "disagree": 1, "too_close_to_tell": 6}, "mean_difference": -1.34, "mean_absolute_difference_as_percent_of_the_mean_size": 82.1, "mean_absolute_difference_in_changes_between_members_as_percent_of_their_mean_size": 11.3}, "HISS against r²SCAN": {"on_each_member's_sign": {"agree": 7, "disagree": 6}, "on_each_pair's_order": {"agree": 70, "disagree": 2, "too_close_to_tell": 6}, "mean_difference": -1.5, "mean_absolute_difference_as_percent_of_the_mean_size": 92.2, "mean_absolute_difference_in_changes_between_members_as_percent_of_their_mean_size": 26.8}, "HSE06, relaxed against r²SCAN": {"on_each_member's_sign": {"agree": 9, "disagree": 0, "too_close_to_tell": 2}, "on_each_pair's_order": {"agree": 52, "disagree": 1, "too_close_to_tell": 2}, "mean_difference": -0.438, "mean_absolute_difference_as_percent_of_the_mean_size": 26.6, "mean_absolute_difference_in_changes_between_members_as_percent_of_their_mean_size": 10.8}}}]}